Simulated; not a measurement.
{"material": "Ni₂Si on InAlP₂(001)", "family": "semiconductors under one contact", "design": {"semiconductor": "InAlP2", "face": "(001)", "contact": "Ni2Si"}, "name": "Ni₂Si on InAlP₂(001)", "semiconductor": "InAlP2", "semiconductor_face": "(001)", "contact": "Ni2Si", "contact_structure": "Co₂Si type", "contact_space_group": "Pnma", "spin": "none, so any magnetic order is left out", "terminating_element": null, "segregated_element": null, "method": "Periodic cells of alternating semiconductor and contact, each with two interfaces and its own orientation of the contact, which takes the strain. The learned potential PET-MAD chose each cell's endings and arrangement. Our DFT code then relaxed all but the semiconductor's middle in r²SCAN (PAW, 480 eV). A barrier joins r²SCAN's Fermi level to the bulk's HSE06 band edges through the electrostatic potential in that middle, with spin–orbit coupling in the valence edge. It and the interface energy are means of the cell's two interfaces. The interface energy is against the bulk semiconductor and the strained contact, whose strain energy is the learned potential's, at the chemical potentials given, which are in the middle of any range that is left free, and against the pure element for any added atoms. That with no reservoir has each cell at the potentials that favour it least, of those that the two crystals allow with the difference between the two mixed elements held as given. A relaxation has settled once its forces are under 0.12 eV/Å and the next step promises under 0.03 eV, or once they are under 0.35 eV/Å and two steps have gained under 0.03 eV.", "check_against_measurements": {"summary": "The calculated electron barriers were compared with 84 published values, for cleanly laid metals and a few silicides on 16 semiconductors, and their difference between two semiconductors under one contact was 0.42 eV off (root mean square), or 0.38 eV without two partly finished cases. Diamond, SiC, GaN and ZnO were then set aside, as their barriers had been 0.6 to 1.2 eV off in separate checks of changing the contact, and on the other eleven it was 0.30 eV off, against 0.58 eV for predicting none, with barriers that were 0.16 eV too low on average, and nearly 0.4 eV on ZnS, ZnTe and CdTe. The difference between two contacts on one III–V crystal was worse than predicting none, and so was that between two nitrides or other such compounds on Si or Ge. On Ge, counting a later comparison, six of the seven contacts that were calculated under 0.35 eV measure 0.49 to 0.60. The ordered alloys, InAs, GaSb, AlSb, AlP, BP, BAs, BeTe, CdSe, the polar faces of CdS, compound contacts on any of these but Si and Ge, hole barriers, interface energies and the effect of changing the face are unchecked.", "properties": {"electron barrier": {"bar": "missed, with an error in a change of 0.42 eV, against a bar of 0.40 and 1.50 for predicting no change, once two partly finished cases are counted", "least_change_taken_as_resolved": "0.45 eV"}}, "failed": {"a barrier's change between two contacts on one III–V crystal": "an error in a change of 0.22 eV, against a bar of 0.40 and 0.17 for predicting no change", "a barrier's change between two nitrides or other such compounds on Si or Ge": "an error in a change of 0.36 eV, against a bar of 0.40 and 0.26 for predicting no change"}}, "notes": ["every interface is clean and at 0 K; the search lets the outer 3 to 4 Å of each crystal mix, which for a reactive metal can take up most or all of the contact, as that may be only 11 Å thick", "the search is short and can miss the lowest arrangement, and the barriers have no image lowering or band bending", "the k-mesh is shifted to leave out the zone's centre, so states at a band's very edge aren't sampled; a negative barrier means that the Fermi level lies in the band, and its size is rough", "VASP supplied the band edges' small steps from the k-mesh to the true extrema, and the spin–orbit shift", "the two mixed elements' chemical potentials differ as the energies of formation of InP and AlP do, or as nearly as the contact allows", "InAlP₂ is an ordered crystal, which stands for the alloy with equal parts"], "caution": "Some of these results are doubtful; see the notes after them.", "electron_barrier_eV": 1.19, "hole_barrier_eV": 1.04, "hse06_band_gap_eV": 2.23, "interface_energy_J_per_m2": 1.33, "interface_energy_with_no_reservoir_J_per_m2": 1.75, "values_are": "means over the cells", "cells_without_a_result": 0, "barrier_standard_error_eV": 0.07, "barrier_standard_error_is": "from the 0.14 eV by which such a contact's cells usually scatter", "chemical_potentials_against_the_elements_eV": {"In": -0.36, "Al": -1.1, "P": -0.36, "Ni": -0.4, "Si": -0.79}, "cells": [{"contact_face": "(011)", "contact_strains_percent": [0.4, -4.3], "area_angstrom2": 112.7, "formula": "Al28In28Ni108P65Si48", "electron_barrier_eV": 1.13, "hole_barrier_eV": 1.11, "interface_energy_J_per_m2": 1.37, "rough_electron_barriers_at_the_semiconductors_upper_and_lower_faces_from_the_field_in_its_middle_eV": [1.24, 1.01], "k_mesh": [4, 2, 1], "largest_force_eV_per_angstrom": 0.106, "relaxation_settled": true, "thickest_mixed_layer_angstrom": 0.6, "contact_atoms": 156, "contact_atoms_over_3.6_angstrom_from_the_semiconductors": 102, "structure_from_the_learned_potential": {"lattice_angstrom": [[4.012, 8.024, 0.0], [-12.035, 4.012, 0.0], [0.745, 3.056, 38.608]], "species": ["Ni", "Ni", "Ni", "Ni", "Ni", "Ni", "Si", "Si", "Si", "Si", "Si", "Si", "Ni", "Si", "Si", "Ni", "Si", "Ni", "Si", "Si", "Si", "Ni", "Ni", "Ni", "Ni", "Ni", "Ni", "Ni", "Ni", "Ni", "Ni", "Ni", "Ni", "Ni", "Ni", "P", "P", "P", "P", "P", "P", "P", "P", "In", "In", "In", "In", "In", "In", "In", "P", "P", "P", "P", "P", "P", "P", "Al", "Al", "Al", "Al", "Al", "Al", "Al", "P", "P", "P", "P", "P", "P", "P", "In", "In", "In", "In", "In", "In", "In", "P", "P", "P", "P", "P", "P", "P", "Al", "Al", "Al", "Al", "Al", "Al", "Al", "P", "P", "P", "P", "P", "P", "P", "In", "In", "In", "In", "In", "In", "In", "P", "P", "P", "P", "P", "P", "P", "Al", "Al", "Al", "Al", "Al", "Al", "Al", "P", "P", "P", "P", "P", "P", "P", "In", "In", "In", "In", "In", "In", "In", "P", "P", "P", "P", "P", "P", "P", "Al", "Al", "Al", "Al", "Al", "Al", "Al", "P", "P", "Ni", "P", "P", "P", "Ni", "P", "P", "Ni", "P", "Ni", "Ni", "Ni", "Ni", "Ni", "Ni", "Ni", "Ni", "Ni", "Ni", "Ni", "Ni", "Ni", "Si", "Ni", "Ni", "Ni", "Si", "Si", "Si", "Si", "Si", "Si", "Si", "Si", "Si", "Si", "Si", "Ni", "Ni", "Ni", "Ni", "Ni", "Ni", "Ni", "Ni", "Ni", "Ni", "Ni", "Ni", "Ni", "Ni", "Ni", "Ni", "Ni", "Ni", "Ni", "Ni", "Ni", "Ni", "Ni", "Ni", "Si", "Si", "Si", "Si", "Si", "Si", "Si", "Si", "Si", "Si", "Si", "Si", "Ni", "Ni", "Ni", "Ni", "Ni", "Ni", "Ni", "Ni", "Ni", "Ni", "Ni", "Ni", "Ni", "Ni", "Ni", "Ni", "Ni", "Ni", "Ni", "Ni", "Ni", "Ni", "Ni", "Ni", "Si", "Si", "Si", "Si", "Si", "Si", "Si", "Si", "Si", "Si", "Si", "Si", "Ni", "Ni", "Ni", "Ni", "Ni", "Ni", "Ni", "Ni", "Ni", "Ni", "Ni", "Ni", "Ni", "Ni", "Ni", "Ni", "Ni", "Ni"], "cartesian_positions_angstrom": [[0.229, 6.279, -14.997], [-2.72, 3.605, -14.925], [-8.06, 11.666, -14.935], [-6.456, 2.226, -14.896], [-5.484, 7.657, -14.871], [-9.158, 6.216, -14.845], [-7.018, 9.604, -14.809], [-1.701, 1.574, -14.793], [-4.334, 5.64, -14.757], [1.321, 4.024, -14.788], [-1.346, 8.027, -14.762], [-8.001, 4.022, -14.693], [-8.737, 8.512, -13.848], [2.127, 6.663, -13.836], [-1.429, 5.185, -13.806], [-5.872, 4.355, -13.765], [-4.173, 9.138, -13.755], [0.57, 8.499, -13.743], [-4.482, 2.601, -13.705], [-10.928, 5.243, -13.696], [-7.278, 6.587, -13.656], [-5.778, 11.057, -13.663], [-0.444, 3.06, -13.675], [-3.004, 6.995, -13.55], [-0.981, 0.589, -12.872], [-3.505, 4.594, -12.802], [-6.474, 8.566, -12.719], [-1.955, 9.061, -12.706], [-7.992, 10.482, -12.579], [-7.572, 2.97, -12.566], [-5.284, 6.371, -12.565], [-8.891, 5.111, -12.538], [-0.096, 6.584, -12.519], [-10.32, 7.23, -12.454], [-2.64, 2.311, -12.401], [-0.015, 4.481, -11.941], [-6.749, 4.821, -11.76], [-8.582, 8.469, -11.674], [-10.313, 3.582, -11.602], [1.282, 8.163, -11.595], [-3.059, 7.622, -11.458], [-2.05, 4.034, -11.205], [-5.206, 8.015, -11.021], [-6.128, 2.136, -10.293], [-9.984, 6.03, -10.201], [2.161, 6.137, -10.081], [-2.087, 1.951, -9.706], [-2.072, 6.072, -9.653], [-5.901, 10.084, -9.6], [-6.001, 6.042, -9.606], [0.097, 1.967, -8.422], [-4.21, 2.012, -8.372], [0.117, 6.022, -8.386], [-8.164, 6.04, -8.317], [-3.805, 10.075, -8.246], [-8.031, 10.06, -8.247], [-4.02, 5.963, -8.07], [0.025, 3.997, -7.082], [-0.006, 8.026, -7.061], [-8.068, 8.036, -6.992], [0.026, 0.034, -6.993], [-8.011, 4.049, -6.983], [-3.989, 8.065, -6.935], [-4.024, 3.914, -6.926], [-10.015, 4.014, -5.69], [1.976, 4.012, -5.701], [-6.029, 4.017, -5.661], [-6.04, 8.034, -5.707], [2.001, 8.045, -5.732], [-1.967, 3.984, -5.725], [-1.969, 8.013, -5.687], [-6.018, 10.03, -4.14], [-10.03, 6.018, -4.14], [-2.006, 10.03, -4.14], [-6.018, 6.018, -4.14], [2.006, 6.018, -4.14], [-2.006, 2.006, -4.14], [-2.006, 6.018, -4.14], [-4.012, 10.03, -2.588], [-8.024, 6.018, -2.588], [-4.012, 2.006, -2.588], [-4.012, 6.018, -2.588], [-8.024, 10.03, -2.588], [0.0, 2.006, -2.588], [0.0, 6.018, -2.588], [-8.024, 4.012, -1.294], [-8.024, 8.024, -1.294], [-4.012, 4.012, -1.294], [-4.012, 8.024, -1.294], [0.0, 0.0, -1.294], [0.0, 4.012, -1.294], [0.0, 8.024, -1.294], [-10.03, 4.012, 0.0], [2.006, 4.012, 0.0], [-6.018, 4.012, 0.0], [-6.018, 8.024, 0.0], [2.006, 8.024, 0.0], [-2.006, 4.012, 0.0], [-2.006, 8.024, 0.0], [-6.018, 10.03, 1.552], [-10.03, 6.018, 1.552], [-2.006, 10.03, 1.552], [-6.018, 6.018, 1.552], [2.006, 6.018, 1.552], [-2.006, 2.006, 1.552], [-2.006, 6.018, 1.552], [-4.012, 10.03, 3.104], [-8.024, 6.018, 3.104], [-4.012, 2.006, 3.104], [-4.012, 6.018, 3.104], [-8.024, 10.03, 3.104], [0.0, 2.006, 3.104], [0.0, 6.018, 3.104], [-8.024, 4.012, 4.398], [-8.024, 8.024, 4.398], [-4.012, 4.012, 4.398], [-4.012, 8.024, 4.398], [0.0, 0.0, 4.398], [0.0, 4.012, 4.398], [0.0, 8.024, 4.398], [-10.033, 3.962, 5.673], [1.987, 4.038, 5.681], [-5.99, 3.957, 5.704], [-6.008, 8.052, 5.644], [1.975, 8.042, 5.748], [-2.018, 3.968, 5.696], [-1.981, 8.04, 5.715], [-10.111, 5.999, 7.149], [-5.967, 6.034, 7.139], [-2.059, 5.991, 7.21], [-5.934, 9.995, 7.267], [1.934, 6.018, 7.289], [-2.091, 2.025, 7.359], [-5.872, 1.983, 7.352], [-8.043, 6.023, 8.558], [-8.012, 9.958, 8.724], [-0.006, 1.948, 8.781], [-4.035, 6.282, 8.739], [-3.9, 10.054, 8.821], [-0.119, 5.814, 8.849], [-3.983, 2.159, 9.136], [-7.962, 4.131, 9.925], [-8.097, 7.923, 9.931], [-8.02, 11.951, 9.989], [-4.069, 4.341, 10.052], [-0.131, 3.846, 10.223], [-3.762, 8.237, 10.406], [-0.329, 7.188, 10.751], [-6.045, 7.734, 11.045], [-9.975, 4.081, 11.191], [-3.412, 1.337, 11.194], [2.077, 7.688, 11.304], [-9.978, 7.616, 11.383], [-6.183, 4.545, 11.506], [-5.506, 2.498, 11.477], [-2.683, 6.169, 11.632], [-1.991, 3.069, 11.682], [1.342, 5.655, 11.736], [-5.563, 9.952, 11.775], [-1.946, 8.182, 12.187], [-3.803, 4.356, 12.426], [-8.222, 4.345, 12.634], [-10.202, 5.839, 12.698], [-0.012, 3.578, 12.76], [-1.308, 1.224, 12.762], [-3.639, 9.907, 12.768], [-5.92, 6.33, 12.798], [-6.981, 8.645, 12.828], [-8.631, 10.679, 12.863], [-0.877, 5.957, 12.904], [-9.434, 8.182, 13.478], [0.468, 8.113, 13.413], [-5.133, 1.817, 13.603], [-6.087, 3.865, 13.657], [-3.302, 6.588, 13.704], [-6.052, 10.747, 13.776], [-8.11, 6.304, 13.777], [-4.836, 8.273, 13.881], [-2.013, 4.139, 13.885], [-11.591, 4.438, 13.95], [1.293, 6.038, 13.946], [-1.318, 7.169, 14.75], [-7.832, 9.507, 14.761], [1.149, 2.94, 14.782], [-8.004, 3.101, 14.759], [-2.407, 1.578, 14.785], [-4.973, 5.478, 14.796], [-3.92, 3.408, 14.883], [-2.871, 8.888, 14.91], [-9.575, 4.853, 14.949], [2.606, 7.591, 15.01], [-6.618, 7.481, 15.008], [-0.219, 4.806, 15.049], [-0.453, 9.13, 15.739], [-7.12, 5.152, 15.701], [2.207, 5.15, 15.846], [-2.662, 5.466, 15.86], [-5.34, 9.495, 15.874], [-0.07, 1.438, 15.984], [0.497, 6.915, 16.168], [-6.101, 2.933, 16.101], [-8.852, 6.944, 16.047], [-1.755, 3.231, 16.179], [-4.342, 7.258, 16.132], [-7.095, 11.253, 16.113], [-2.252, 0.907, 17.034], [-4.862, 4.923, 17.021], [-7.539, 8.91, 16.989], [-1.911, 7.562, 17.006], [-8.59, 3.563, 16.992], [0.751, 3.514, 17.027], [-0.786, 5.272, 17.229], [-3.436, 9.321, 17.154], [-10.128, 5.294, 17.172], [2.844, 6.885, 17.184], [-3.859, 2.848, 17.16], [-6.495, 6.838, 17.171], [0.016, 7.998, 18.152], [-6.646, 3.991, 18.112], [-9.301, 7.978, 18.114], [-3.573, 6.422, 18.131], [-6.244, 10.424, 18.109], [-0.917, 2.379, 18.145], [1.206, 5.704, 18.297], [-1.505, 9.759, 18.289], [-8.176, 5.742, 18.278], [-2.582, 4.363, 18.302], [-5.216, 8.365, 18.279], [0.153, 0.325, 18.305], [-3.037, 2.009, 19.169], [-5.704, 6.017, 19.168], [-8.355, 10.02, 19.154], [-1.281, 6.372, 19.212], [-3.948, 10.385, 19.177], [-10.623, 6.367, 19.195], [1.97, 7.797, 19.417], [-4.739, 3.797, 19.441], [-7.382, 7.801, 19.438], [-0.304, 4.133, 19.476], [-2.974, 8.159, 19.483], [-9.636, 4.138, 19.478], [-0.758, 1.779, 20.343], [-3.459, 5.807, 20.361], [-6.108, 9.806, 20.353], [-0.527, 8.451, 20.367], [-7.183, 4.417, 20.373], [2.197, 4.414, 20.358], [0.666, 6.184, 20.505], [-6.059, 2.189, 20.526], [-8.689, 6.194, 20.514], [-7.74, 11.762, 20.504], [-2.407, 3.759, 20.506], [-5.076, 7.754, 20.515], [-2.553, 0.864, 21.411], [-5.225, 4.853, 21.48], [-7.877, 8.864, 21.476], [-2.173, 7.306, 21.478], [-8.866, 3.293, 21.49], [0.528, 3.288, 21.457], [2.632, 6.605, 21.596], [-4.081, 2.628, 21.594], [-6.731, 6.626, 21.646], [-1.108, 5.272, 21.605], [-3.819, 9.277, 21.636], [-10.472, 5.261, 21.604], [-1.568, 2.919, 22.471], [-4.254, 6.92, 22.511], [-6.978, 10.901, 22.482], [0.17, 7.264, 22.524], [-6.554, 3.227, 22.583], [-9.17, 7.245, 22.542], [-0.626, 0.689, 22.688], [-3.274, 4.698, 22.742], [-5.978, 8.702, 22.83], [1.171, 5.028, 22.785], [-1.524, 9.055, 22.812], [-8.198, 5.025, 22.812]]}, "structure_relaxed_in_r2scan": {"lattice_angstrom": [[4.012, 8.024, 0.0], [-12.035, 4.012, 0.0], [0.75, 3.043, 38.644]], "species": ["Ni", "Ni", "Ni", "Ni", "Ni", "Ni", "Si", "Si", "Si", "Si", "Si", "Si", "Ni", "Si", "Si", "Ni", "Si", "Ni", "Si", "Si", "Si", "Ni", "Ni", "Ni", "Ni", "Ni", "Ni", "Ni", "Ni", "Ni", "Ni", "Ni", "Ni", "Ni", "Ni", "P", "P", "P", "P", "P", "P", "P", "P", "In", "In", "In", "In", "In", "In", "In", "P", "P", "P", "P", "P", "P", "P", "Al", "Al", "Al", "Al", "Al", "Al", "Al", "P", "P", "P", "P", "P", "P", "P", "In", "In", "In", "In", "In", "In", "In", "P", "P", "P", "P", "P", "P", "P", "Al", "Al", "Al", "Al", "Al", "Al", "Al", "P", "P", "P", "P", "P", "P", "P", "In", "In", "In", "In", "In", "In", "In", "P", "P", "P", "P", "P", "P", "P", "Al", "Al", "Al", "Al", "Al", "Al", "Al", "P", "P", "P", "P", "P", "P", "P", "In", "In", "In", "In", "In", "In", "In", "P", "P", "P", "P", "P", "P", "P", "Al", "Al", "Al", "Al", "Al", "Al", "Al", "P", "P", "Ni", "P", "P", "P", "Ni", "P", "P", "Ni", "P", "Ni", "Ni", "Ni", "Ni", "Ni", "Ni", "Ni", "Ni", "Ni", "Ni", "Ni", "Ni", "Ni", "Si", "Ni", "Ni", "Ni", "Si", "Si", "Si", "Si", "Si", "Si", "Si", "Si", "Si", "Si", "Si", "Ni", "Ni", "Ni", "Ni", "Ni", "Ni", "Ni", "Ni", "Ni", "Ni", "Ni", "Ni", "Ni", "Ni", "Ni", "Ni", "Ni", "Ni", "Ni", "Ni", "Ni", "Ni", "Ni", "Ni", "Si", "Si", "Si", "Si", "Si", "Si", "Si", "Si", "Si", "Si", "Si", "Si", "Ni", "Ni", "Ni", "Ni", "Ni", "Ni", "Ni", "Ni", "Ni", "Ni", "Ni", "Ni", "Ni", "Ni", "Ni", "Ni", "Ni", "Ni", "Ni", "Ni", "Ni", "Ni", "Ni", "Ni", "Si", "Si", "Si", "Si", "Si", "Si", "Si", "Si", "Si", "Si", "Si", "Si", "Ni", "Ni", "Ni", "Ni", "Ni", "Ni", "Ni", "Ni", "Ni", "Ni", "Ni", "Ni", "Ni", "Ni", "Ni", "Ni", "Ni", "Ni"], "cartesian_positions_angstrom": [[0.23, 6.307, -15.023], [-2.72, 3.661, -14.986], [-8.083, 11.678, -14.978], [-6.455, 2.236, -14.93], [-5.482, 7.659, -14.906], [-9.163, 6.214, -14.86], [-7.082, 9.618, -14.81], [-1.795, 1.609, -14.822], [-4.397, 5.63, -14.735], [1.314, 3.988, -14.782], [-1.371, 7.994, -14.753], [-8.008, 3.986, -14.724], [-8.739, 8.495, -13.822], [2.13, 6.682, -13.842], [-1.406, 5.236, -13.804], [-5.934, 4.32, -13.733], [-4.167, 9.143, -13.82], [0.521, 8.514, -13.712], [-4.458, 2.639, -13.746], [-10.951, 5.248, -13.698], [-7.279, 6.627, -13.687], [-5.867, 11.16, -13.78], [-0.509, 3.07, -13.701], [-3.062, 7.033, -13.566], [-1.027, 0.628, -12.94], [-3.47, 4.608, -12.834], [-6.432, 8.611, -12.733], [-2.033, 9.134, -12.716], [-7.968, 10.513, -12.569], [-7.775, 2.965, -12.532], [-5.321, 6.357, -12.572], [-8.887, 5.143, -12.517], [0.08, 6.519, -12.493], [-10.352, 7.181, -12.478], [-2.75, 2.295, -12.288], [-0.024, 4.428, -11.954], [-6.776, 4.806, -11.746], [-8.548, 8.51, -11.651], [-10.049, 3.39, -11.622], [1.297, 8.2, -11.589], [-3.069, 7.619, -11.453], [-2.062, 4.041, -11.17], [-5.207, 7.969, -11.001], [-6.108, 2.179, -10.301], [-9.973, 5.996, -10.229], [2.108, 6.146, -10.116], [-2.062, 1.953, -9.658], [-2.074, 6.068, -9.633], [-5.903, 9.997, -9.518], [-5.998, 5.995, -9.579], [0.126, 1.957, -8.426], [-4.204, 2.006, -8.368], [0.115, 6.031, -8.382], [-8.163, 6.042, -8.316], [-3.78, 10.064, -8.237], [-8.072, 10.054, -8.27], [-4.015, 5.958, -8.058], [0.031, 3.991, -7.085], [0.001, 8.027, -7.045], [-8.07, 8.035, -6.993], [0.029, 0.022, -6.996], [-8.014, 4.046, -6.982], [-3.986, 8.063, -6.922], [-4.015, 3.905, -6.917], [-10.017, 4.013, -5.687], [1.978, 4.012, -5.697], [-6.028, 4.018, -5.661], [-6.041, 8.036, -5.704], [2.008, 8.042, -5.724], [-1.957, 3.985, -5.72], [-1.966, 8.01, -5.678], [-6.018, 10.03, -4.14], [-10.03, 6.018, -4.14], [-2.006, 10.03, -4.14], [-6.018, 6.018, -4.14], [2.006, 6.018, -4.14], [-2.006, 2.006, -4.14], [-2.006, 6.018, -4.14], [-4.012, 10.03, -2.588], [-8.024, 6.018, -2.588], [-4.012, 2.006, -2.588], [-4.012, 6.018, -2.588], [-8.024, 10.03, -2.588], [0.0, 2.006, -2.588], [0.0, 6.018, -2.588], [-8.024, 4.012, -1.294], [-8.024, 8.024, -1.294], [-4.012, 4.012, -1.294], [-4.012, 8.024, -1.294], [0.0, 0.0, -1.294], [0.0, 4.012, -1.294], [0.0, 8.024, -1.294], [-10.03, 4.012, 0.0], [2.006, 4.012, 0.0], [-6.018, 4.012, 0.0], [-6.018, 8.024, 0.0], [2.006, 8.024, 0.0], [-2.006, 4.012, 0.0], [-2.006, 8.024, 0.0], [-6.018, 10.03, 1.552], [-10.03, 6.018, 1.552], [-2.006, 10.03, 1.552], [-6.018, 6.018, 1.552], [2.006, 6.018, 1.552], [-2.006, 2.006, 1.552], [-2.006, 6.018, 1.552], [-4.012, 10.03, 3.104], [-8.024, 6.018, 3.104], [-4.012, 2.006, 3.104], [-4.012, 6.018, 3.104], [-8.024, 10.03, 3.104], [0.0, 2.006, 3.104], [0.0, 6.018, 3.104], [-8.024, 4.012, 4.398], [-8.024, 8.024, 4.398], [-4.012, 4.012, 4.398], [-4.012, 8.024, 4.398], [0.0, 0.0, 4.398], [0.0, 4.012, 4.398], [0.0, 8.024, 4.398], [-10.038, 3.972, 5.68], [1.988, 4.041, 5.686], [-5.993, 3.969, 5.701], [-6.012, 8.062, 5.647], [1.982, 8.043, 5.742], [-2.019, 3.974, 5.69], [-1.985, 8.046, 5.709], [-10.128, 6.006, 7.16], [-5.957, 6.045, 7.138], [-2.076, 5.997, 7.201], [-5.951, 10.005, 7.27], [1.928, 6.024, 7.291], [-2.085, 2.026, 7.346], [-5.876, 1.993, 7.34], [-8.042, 6.033, 8.548], [-8.026, 9.988, 8.752], [-0.018, 1.982, 8.815], [-4.039, 6.284, 8.755], [-3.907, 10.051, 8.81], [-0.133, 5.831, 8.826], [-3.973, 2.161, 9.103], [-7.936, 4.131, 9.893], [-8.094, 7.927, 9.919], [-8.02, 11.992, 10.013], [-4.01, 4.322, 10.039], [-0.16, 3.899, 10.241], [-3.78, 8.243, 10.396], [-0.345, 7.157, 10.762], [-6.05, 7.737, 11.05], [-9.934, 4.13, 11.142], [-3.435, 1.342, 11.17], [2.039, 7.662, 11.321], [-9.972, 7.622, 11.398], [-6.188, 4.525, 11.525], [-5.488, 2.501, 11.506], [-2.641, 6.147, 11.592], [-2.007, 3.057, 11.694], [1.322, 5.637, 11.779], [-5.572, 10.003, 11.766], [-1.974, 8.182, 12.166], [-3.86, 4.378, 12.426], [-8.216, 4.352, 12.644], [-10.174, 5.844, 12.688], [-0.032, 3.559, 12.736], [-1.293, 1.199, 12.719], [-3.654, 9.903, 12.782], [-5.976, 6.316, 12.805], [-6.964, 8.659, 12.825], [-8.62, 10.679, 12.87], [-0.871, 5.953, 12.93], [-9.416, 8.188, 13.484], [0.503, 8.102, 13.369], [-5.117, 1.793, 13.6], [-6.086, 3.826, 13.677], [-3.266, 6.588, 13.677], [-6.065, 10.762, 13.781], [-8.118, 6.312, 13.804], [-4.821, 8.256, 13.864], [-2.044, 4.159, 13.869], [-11.589, 4.45, 13.935], [1.303, 6.043, 13.966], [-1.327, 7.222, 14.723], [-7.793, 9.496, 14.773], [1.179, 2.963, 14.774], [-8.015, 3.138, 14.746], [-2.382, 1.564, 14.747], [-4.918, 5.456, 14.743], [-3.913, 3.397, 14.911], [-2.892, 8.898, 14.927], [-9.603, 4.871, 14.974], [2.63, 7.575, 15.027], [-6.6, 7.493, 15.013], [-0.212, 4.778, 15.041], [-0.415, 9.132, 15.711], [-7.068, 5.161, 15.664], [2.254, 5.168, 15.851], [-2.612, 5.472, 15.844], [-5.296, 9.506, 15.85], [-0.015, 1.449, 15.98], [0.47, 6.893, 16.173], [-6.126, 2.905, 16.136], [-8.852, 6.923, 16.09], [-1.758, 3.215, 16.18], [-4.359, 7.231, 16.137], [-7.102, 11.237, 16.147], [-2.228, 0.915, 17.006], [-4.836, 4.909, 16.989], [-7.504, 8.904, 16.998], [-1.896, 7.564, 16.989], [-8.568, 3.574, 16.976], [0.783, 3.523, 17.014], [-0.768, 5.222, 17.234], [-3.433, 9.267, 17.174], [-10.116, 5.247, 17.208], [2.809, 6.908, 17.212], [-3.879, 2.841, 17.176], [-6.523, 6.84, 17.175], [0.023, 8.06, 18.123], [-6.632, 4.033, 18.101], [-9.287, 8.018, 18.112], [-3.534, 6.401, 18.113], [-6.195, 10.41, 18.11], [-0.865, 2.364, 18.131], [1.198, 5.694, 18.31], [-1.522, 9.761, 18.31], [-8.181, 5.734, 18.309], [-2.581, 4.361, 18.296], [-5.226, 8.359, 18.277], [0.146, 0.32, 18.323], [-2.982, 2.026, 19.15], [-5.658, 6.024, 19.136], [-8.315, 10.024, 19.141], [-1.237, 6.399, 19.179], [-3.925, 10.405, 19.153], [-10.591, 6.386, 19.174], [1.933, 7.767, 19.459], [-4.756, 3.774, 19.477], [-7.404, 7.772, 19.494], [-0.34, 4.115, 19.508], [-3.011, 8.146, 19.5], [-9.67, 4.12, 19.524], [-0.742, 1.763, 20.346], [-3.442, 5.813, 20.364], [-6.098, 9.797, 20.372], [-0.494, 8.462, 20.352], [-7.157, 4.414, 20.36], [2.224, 4.41, 20.359], [0.669, 6.123, 20.528], [-6.063, 2.136, 20.548], [-8.696, 6.133, 20.54], [-7.789, 11.758, 20.537], [-2.454, 3.775, 20.524], [-5.109, 7.759, 20.531], [-2.55, 0.921, 21.418], [-5.216, 4.89, 21.471], [-7.877, 8.903, 21.486], [-2.128, 7.314, 21.456], [-8.812, 3.258, 21.483], [0.571, 3.268, 21.445], [2.616, 6.582, 21.643], [-4.1, 2.623, 21.631], [-6.735, 6.603, 21.672], [-1.136, 5.285, 21.609], [-3.82, 9.25, 21.673], [-10.496, 5.24, 21.629], [-1.53, 2.934, 22.446], [-4.233, 6.925, 22.512], [-6.951, 10.904, 22.497], [0.21, 7.285, 22.513], [-6.524, 3.252, 22.557], [-9.154, 7.261, 22.522], [-0.665, 0.656, 22.746], [-3.309, 4.671, 22.789], [-6.009, 8.669, 22.871], [1.111, 5.008, 22.823], [-1.563, 9.045, 22.851], [-8.251, 5.003, 22.815]]}}, {"contact_face": "(001)", "contact_strains_percent": [6.1, -3.0], "area_angstrom2": 112.7, "formula": "Al28In28Ni132P63Si60", "electron_barrier_eV": 1.13, "hole_barrier_eV": 1.1, "interface_energy_J_per_m2": 1.41, "rough_electron_barriers_at_the_semiconductors_upper_and_lower_faces_from_the_field_in_its_middle_eV": [1.06, 1.2], "k_mesh": [4, 2, 1], "largest_force_eV_per_angstrom": 0.066, "relaxation_settled": true, "thickest_mixed_layer_angstrom": 0.3, "contact_atoms": 192, "contact_atoms_over_3.6_angstrom_from_the_semiconductors": 142, "structure_from_the_learned_potential": {"lattice_angstrom": [[4.012, 8.024, 0.0], [-12.035, 4.012, 0.0], [-2.258, -1.852, 42.29]], "species": ["Si", "Si", "Si", "Si", "Si", "Si", "Ni", "Ni", "Ni", "Ni", "Ni", "Ni", "Ni", "Ni", "Ni", "Ni", "Ni", "Ni", "Si", "Si", "Si", "Si", "Si", "Si", "Ni", "Ni", "Ni", "Ni", "Ni", "Ni", "Ni", "Ni", "Ni", "Ni", "Ni", "Ni", "P", "P", "P", "P", "P", "P", "P", "In", "In", "In", "In", "In", "In", "In", "P", "P", "P", "P", "P", "P", "P", "Al", "Al", "Al", "Al", "Al", "Al", "Al", "P", "P", "P", "P", "P", "P", "P", "In", "In", "In", "In", "In", "In", "In", "P", "P", "P", "P", "P", "P", "P", "Al", "Al", "Al", "Al", "Al", "Al", "Al", "P", "P", "P", "P", "P", "P", "P", "In", "In", "In", "In", "In", "In", "In", "P", "P", "P", "P", "P", "P", "P", "Al", "Al", "Al", "Al", "Al", "Al", "Al", "P", "P", "P", "P", "P", "P", "P", "In", "In", "In", "In", "In", "In", "In", "P", "P", "P", "P", "P", "P", "P", "Al", "Al", "Al", "Al", "Al", "Al", "Al", "P", "P", "Ni", "P", "P", "P", "Ni", "P", "P", "Ni", "Ni", "Ni", "Ni", "Ni", "Ni", "Ni", "Ni", "Ni", "Ni", "Si", "Si", "Si", "Si", "Si", "Ni", "Si", "Ni", "Ni", "Ni", "Ni", "Ni", "Ni", "Ni", "Ni", "Ni", "Ni", "Ni", "Si", "Si", "Si", "Si", "Si", "Si", "Ni", "Ni", "Ni", "Ni", "Ni", "Ni", "Ni", "Ni", "Ni", "Ni", "Ni", "Ni", "Si", "Si", "Si", "Si", "Si", "Si", "Ni", "Ni", "Ni", "Ni", "Ni", "Ni", "Ni", "Ni", "Ni", "Ni", "Ni", "Ni", "Si", "Si", "Si", "Si", "Si", "Si", "Ni", "Ni", "Ni", "Ni", "Ni", "Ni", "Ni", "Ni", "Ni", "Ni", "Ni", "Ni", "Si", "Si", "Si", "Si", "Si", "Si", "Ni", "Ni", "Ni", "Ni", "Ni", "Ni", "Ni", "Ni", "Ni", "Ni", "Ni", "Ni", "Si", "Si", "Si", "Si", "Si", "Si", "Ni", "Ni", "Ni", "Ni", "Ni", "Ni", "Ni", "Ni", "Ni", "Ni", "Ni", "Ni", "Si", "Si", "Si", "Si", "Si", "Si", "Ni", "Ni", "Ni", "Ni", "Ni", "Ni", "Ni", "Ni", "Ni", "Ni", "Ni", "Ni", "Si", "Si", "Si", "Si", "Si", "Si", "Ni", "Ni", "Ni", "Ni", "Ni", "Ni", "Ni", "Ni", "Ni", "Ni", "Ni", "Ni"], "cartesian_positions_angstrom": [[-5.679, 6.189, -15.053], [-3.005, 2.263, -14.972], [-2.38, 8.332, -15.024], [0.288, 4.32, -14.894], [-8.458, 10.33, -14.844], [-9.094, 4.311, -14.879], [-4.237, 4.322, -14.868], [-7.048, 8.481, -14.756], [-3.572, 10.508, -14.77], [-10.403, 6.452, -14.612], [-1.066, 6.469, -14.621], [2.274, 8.418, -14.475], [-3.776, 6.782, -13.924], [-1.105, 2.815, -13.772], [-6.49, 10.802, -13.76], [-0.508, 8.901, -13.757], [2.133, 4.896, -13.649], [-7.224, 4.923, -13.7], [-5.028, 9.076, -13.667], [-8.429, 6.961, -13.505], [-5.654, 3.005, -13.586], [0.89, 6.913, -13.387], [-2.494, 4.918, -13.462], [0.194, 0.989, -13.354], [-6.061, 7.09, -12.993], [-0.294, 5.062, -12.714], [-3.386, 2.934, -12.758], [-2.833, 9.137, -12.805], [-9.643, 5.095, -12.652], [3.317, 7.049, -12.566], [-4.906, 4.942, -12.602], [-8.411, 3.022, -12.444], [-1.927, 6.92, -12.274], [-7.724, 8.779, -12.317], [0.866, 3.019, -12.237], [1.437, 8.636, -12.0], [-4.088, 7.558, -11.835], [-6.614, 11.404, -11.662], [-1.414, 3.39, -11.619], [-0.699, 8.575, -11.588], [2.28, 4.556, -11.486], [-6.688, 4.144, -11.562], [-6.178, 7.944, -10.957], [-10.117, 6.013, -10.112], [2.038, 6.674, -10.039], [-1.851, 5.818, -10.031], [-5.966, 2.141, -9.965], [-2.006, 1.682, -9.701], [-6.117, 5.828, -9.615], [-6.002, 10.071, -9.568], [0.078, 6.066, -8.383], [-3.904, 5.934, -8.366], [0.077, 1.987, -8.283], [-8.234, 5.983, -8.28], [-8.139, 10.101, -8.251], [-4.037, 2.071, -8.234], [-3.882, 10.021, -8.26], [0.054, 4.05, -7.062], [-0.044, 8.031, -7.016], [-8.086, 8.04, -7.021], [-3.991, 7.964, -7.032], [0.012, 0.022, -6.935], [-8.031, 4.01, -6.961], [-3.954, 4.033, -6.946], [-10.017, 3.996, -5.66], [1.995, 4.015, -5.684], [-6.0, 4.029, -5.695], [-6.029, 8.011, -5.757], [1.973, 8.034, -5.699], [-1.936, 4.02, -5.702], [-2.024, 8.014, -5.693], [-6.018, 10.03, -4.14], [-10.03, 6.018, -4.14], [-2.006, 10.03, -4.14], [-6.018, 6.018, -4.14], [2.006, 6.018, -4.14], [-2.006, 2.006, -4.14], [-2.006, 6.018, -4.14], [-4.012, 10.03, -2.588], [-8.024, 6.018, -2.588], [-4.012, 2.006, -2.588], [-4.012, 6.018, -2.588], [-8.024, 10.03, -2.588], [0.0, 2.006, -2.588], [0.0, 6.018, -2.588], [-8.024, 4.012, -1.294], [-8.024, 8.024, -1.294], [-4.012, 4.012, -1.294], [-4.012, 8.024, -1.294], [0.0, 0.0, -1.294], [0.0, 4.012, -1.294], [0.0, 8.024, -1.294], [-10.03, 4.012, 0.0], [2.006, 4.012, 0.0], [-6.018, 4.012, 0.0], [-6.018, 8.024, 0.0], [2.006, 8.024, 0.0], [-2.006, 4.012, 0.0], [-2.006, 8.024, 0.0], [-6.018, 10.03, 1.552], [-10.03, 6.018, 1.552], [-2.006, 10.03, 1.552], [-6.018, 6.018, 1.552], [2.006, 6.018, 1.552], [-2.006, 2.006, 1.552], [-2.006, 6.018, 1.552], [-4.012, 10.03, 3.104], [-8.024, 6.018, 3.104], [-4.012, 2.006, 3.104], [-4.012, 6.018, 3.104], [-8.024, 10.03, 3.104], [0.0, 2.006, 3.104], [0.0, 6.018, 3.104], [-8.024, 4.012, 4.398], [-8.024, 8.024, 4.398], [-4.012, 4.012, 4.398], [-4.012, 8.024, 4.398], [0.0, 0.0, 4.398], [0.0, 4.012, 4.398], [0.0, 8.024, 4.398], [-10.026, 4.062, 5.705], [2.004, 3.986, 5.686], [-6.017, 4.005, 5.689], [-6.018, 8.022, 5.667], [1.995, 8.006, 5.727], [-2.007, 4.046, 5.69], [-1.996, 7.942, 5.702], [-5.996, 10.046, 7.183], [-5.956, 1.953, 7.175], [-2.016, 2.049, 7.217], [-6.028, 6.033, 7.223], [1.944, 5.958, 7.262], [-10.015, 6.052, 7.322], [-1.983, 5.976, 7.354], [-8.008, 9.981, 8.686], [-3.953, 9.99, 8.674], [-4.076, 5.988, 8.814], [-0.051, 2.104, 8.807], [-4.01, 2.002, 8.806], [-7.994, 5.991, 8.901], [0.016, 5.955, 8.95], [3.98, 8.016, 9.906], [-3.94, 8.045, 10.019], [-7.794, 8.064, 10.065], [-4.355, 3.987, 10.095], [-7.868, 3.873, 10.086], [0.206, 8.053, 10.163], [0.009, 3.958, 10.379], [-10.011, 4.016, 10.997], [-1.883, 7.84, 11.225], [-8.891, 5.973, 11.43], [-9.8, 8.164, 11.476], [2.22, 8.001, 11.444], [-5.805, 8.162, 11.499], [-1.556, 2.2, 11.621], [-2.756, 4.116, 11.766], [-6.158, 4.019, 11.735], [-5.522, 10.257, 12.217], [0.839, 2.662, 12.338], [-7.866, 8.293, 12.503], [-2.359, 6.202, 12.497], [-6.49, 6.157, 12.52], [-3.565, 8.441, 12.605], [2.482, 6.212, 12.739], [-4.261, 2.597, 12.77], [-0.858, 4.323, 12.812], [-10.27, 4.459, 13.069], [-1.361, 8.594, 13.429], [-8.024, 4.657, 13.496], [-4.474, 6.443, 13.562], [-7.33, 10.417, 13.561], [1.253, 4.553, 13.708], [-0.811, 0.519, 13.618], [-2.073, 2.456, 13.738], [-6.65, 2.72, 13.605], [-0.036, 6.573, 13.832], [-5.774, 8.411, 13.781], [-9.324, 6.622, 13.89], [-3.248, 4.548, 13.97], [0.573, 8.954, 14.659], [-0.081, 2.984, 14.759], [-5.958, 4.991, 14.665], [-5.207, 10.955, 14.655], [-8.76, 8.973, 14.77], [-2.59, 7.057, 14.773], [-7.305, 7.075, 14.843], [-3.892, 9.122, 14.864], [1.95, 7.076, 14.955], [-1.317, 5.114, 15.039], [-4.711, 3.082, 15.011], [-10.818, 5.178, 15.099], [0.881, 5.15, 15.899], [-5.08, 7.142, 15.765], [-2.476, 3.116, 15.878], [-7.8, 11.173, 15.678], [-8.46, 5.159, 15.75], [-1.754, 9.174, 15.767], [-9.841, 7.135, 16.255], [-3.749, 5.164, 16.278], [-1.098, 1.112, 16.172], [-6.467, 9.159, 16.1], [-7.07, 3.164, 16.135], [-0.416, 7.165, 16.271], [-8.687, 9.11, 17.03], [-2.662, 7.125, 17.059], [0.002, 3.071, 17.061], [-5.34, 11.117, 16.928], [-6.013, 5.117, 16.967], [0.687, 9.106, 17.008], [-7.372, 7.017, 17.195], [-1.319, 4.989, 17.32], [-10.679, 4.964, 17.33], [-4.024, 9.031, 17.183], [-4.678, 2.972, 17.289], [2.026, 7.011, 17.279], [1.418, 4.571, 18.231], [-4.639, 6.613, 18.149], [-1.925, 2.555, 18.206], [-7.3, 10.617, 18.118], [-7.967, 4.586, 18.113], [-1.267, 8.619, 18.186], [-9.283, 6.484, 18.434], [-3.274, 4.466, 18.457], [-0.621, 0.474, 18.451], [-5.979, 8.511, 18.332], [-6.656, 2.485, 18.366], [0.079, 6.478, 18.464], [-8.174, 8.458, 19.212], [-2.169, 6.436, 19.233], [0.493, 2.415, 19.259], [-4.868, 10.45, 19.151], [-5.528, 4.426, 19.171], [1.15, 8.436, 19.234], [-6.869, 6.429, 19.613], [-0.848, 4.427, 19.719], [-10.207, 4.42, 19.696], [-3.504, 8.45, 19.603], [-4.164, 2.435, 19.685], [2.486, 6.433, 19.697], [1.378, 4.48, 20.513], [-4.604, 6.485, 20.42], [-1.949, 2.468, 20.494], [-7.303, 10.488, 20.437], [-7.952, 4.462, 20.407], [-1.27, 8.49, 20.465], [-9.303, 6.601, 20.709], [-3.276, 4.591, 20.747], [-0.627, 0.563, 20.752], [-5.938, 8.588, 20.648], [-6.599, 2.564, 20.668], [0.054, 6.592, 20.767], [-8.682, 8.99, 21.618], [-2.66, 6.996, 21.618], [-0.006, 2.974, 21.658], [-5.334, 10.984, 21.571], [-5.989, 4.975, 21.554], [0.682, 8.986, 21.644], [-7.326, 7.095, 21.819], [-1.327, 5.097, 21.936], [-10.693, 5.092, 21.887], [-3.984, 9.093, 21.802], [-4.662, 3.082, 21.875], [2.016, 7.088, 21.937], [0.92, 5.137, 22.71], [-5.11, 7.134, 22.61], [-2.42, 3.125, 22.697], [-7.771, 11.15, 22.661], [-8.446, 5.145, 22.599], [-1.759, 9.145, 22.668], [-9.802, 7.132, 23.112], [-3.745, 5.141, 23.136], [-1.08, 1.111, 23.168], [-6.454, 9.14, 23.066], [-7.126, 3.136, 23.032], [-0.398, 7.14, 23.182], [-8.684, 9.099, 23.912], [-2.638, 7.094, 23.928], [0.029, 3.074, 23.958], [-5.359, 11.098, 23.86], [-6.022, 5.099, 23.838], [0.711, 9.096, 23.946], [-7.375, 7.002, 24.123], [-1.296, 4.984, 24.232], [-10.698, 4.974, 24.194], [-4.033, 8.993, 24.084], [-4.641, 2.971, 24.15], [2.029, 6.975, 24.251], [1.41, 4.569, 25.117], [-4.626, 6.591, 24.994], [-1.919, 2.571, 25.1], [-7.293, 10.596, 25.076], [-7.997, 4.588, 24.977], [-1.259, 8.603, 25.062], [-9.312, 6.491, 25.296], [-3.263, 4.469, 25.356], [-0.6, 0.456, 25.394], [-5.963, 8.483, 25.256], [-6.646, 2.475, 25.178], [0.079, 6.465, 25.451], [-8.162, 8.472, 26.14], [-2.17, 6.433, 26.153], [0.479, 2.433, 26.203], [-4.827, 10.467, 26.091], [-5.523, 4.416, 26.016], [1.154, 8.421, 26.164], [-6.864, 6.42, 26.49], [-0.873, 4.435, 26.643], [-10.221, 4.413, 26.572], [-3.507, 8.418, 26.451], [-4.133, 2.448, 26.561], [2.443, 6.418, 26.686]]}, "structure_relaxed_in_r2scan": {"lattice_angstrom": [[4.012, 8.024, 0.0], [-12.035, 4.012, 0.0], [-2.251, -1.878, 42.295]], "species": ["Si", "Si", "Si", "Si", "Si", "Si", "Ni", "Ni", "Ni", "Ni", "Ni", "Ni", "Ni", "Ni", "Ni", "Ni", "Ni", "Ni", "Si", "Si", "Si", "Si", "Si", "Si", "Ni", "Ni", "Ni", "Ni", "Ni", "Ni", "Ni", "Ni", "Ni", "Ni", "Ni", "Ni", "P", "P", "P", "P", "P", "P", "P", "In", "In", "In", "In", "In", "In", "In", "P", "P", "P", "P", "P", "P", "P", "Al", "Al", "Al", "Al", "Al", "Al", "Al", "P", "P", "P", "P", "P", "P", "P", "In", "In", "In", "In", "In", "In", "In", "P", "P", "P", "P", "P", "P", "P", "Al", "Al", "Al", "Al", "Al", "Al", "Al", "P", "P", "P", "P", "P", "P", "P", "In", "In", "In", "In", "In", "In", "In", "P", "P", "P", "P", "P", "P", "P", "Al", "Al", "Al", "Al", "Al", "Al", "Al", "P", "P", "P", "P", "P", "P", "P", "In", "In", "In", "In", "In", "In", "In", "P", "P", "P", "P", "P", "P", "P", "Al", "Al", "Al", "Al", "Al", "Al", "Al", "P", "P", "Ni", "P", "P", "P", "Ni", "P", "P", "Ni", "Ni", "Ni", "Ni", "Ni", "Ni", "Ni", "Ni", "Ni", "Ni", "Si", "Si", "Si", "Si", "Si", "Ni", "Si", "Ni", "Ni", "Ni", "Ni", "Ni", "Ni", "Ni", "Ni", "Ni", "Ni", "Ni", "Si", "Si", "Si", "Si", "Si", "Si", "Ni", "Ni", "Ni", "Ni", "Ni", "Ni", "Ni", "Ni", "Ni", "Ni", "Ni", "Ni", "Si", "Si", "Si", "Si", "Si", "Si", "Ni", "Ni", "Ni", "Ni", "Ni", "Ni", "Ni", "Ni", "Ni", "Ni", "Ni", "Ni", "Si", "Si", "Si", "Si", "Si", "Si", "Ni", "Ni", "Ni", "Ni", "Ni", "Ni", "Ni", "Ni", "Ni", "Ni", "Ni", "Ni", "Si", "Si", "Si", "Si", "Si", "Si", "Ni", "Ni", "Ni", "Ni", "Ni", "Ni", "Ni", "Ni", "Ni", "Ni", "Ni", "Ni", "Si", "Si", "Si", "Si", "Si", "Si", "Ni", "Ni", "Ni", "Ni", "Ni", "Ni", "Ni", "Ni", "Ni", "Ni", "Ni", "Ni", "Si", "Si", "Si", "Si", "Si", "Si", "Ni", "Ni", "Ni", "Ni", "Ni", "Ni", "Ni", "Ni", "Ni", "Ni", "Ni", "Ni", "Si", "Si", "Si", "Si", "Si", "Si", "Ni", "Ni", "Ni", "Ni", "Ni", "Ni", "Ni", "Ni", "Ni", "Ni", "Ni", "Ni"], "cartesian_positions_angstrom": [[-5.644, 6.157, -15.071], [-2.985, 2.274, -14.989], [-2.354, 8.318, -15.033], [0.314, 4.314, -14.933], [-8.463, 10.375, -14.86], [-9.072, 4.318, -14.922], [-4.232, 4.328, -14.851], [-7.084, 8.558, -14.746], [-3.584, 10.523, -14.748], [-10.392, 6.454, -14.612], [-1.057, 6.481, -14.612], [2.254, 8.446, -14.459], [-3.747, 6.762, -13.947], [-1.068, 2.827, -13.8], [-6.476, 10.86, -13.777], [-0.476, 8.903, -13.747], [2.158, 4.904, -13.686], [-7.212, 4.923, -13.691], [-5.057, 9.101, -13.647], [-8.442, 6.972, -13.48], [-5.657, 2.994, -13.556], [0.902, 6.914, -13.37], [-2.465, 4.92, -13.463], [0.204, 0.998, -13.359], [-6.062, 7.103, -13.047], [-0.247, 5.042, -12.737], [-3.347, 2.931, -12.787], [-2.853, 9.089, -12.847], [-9.613, 5.078, -12.675], [3.337, 7.057, -12.588], [-4.888, 4.926, -12.578], [-8.386, 2.999, -12.41], [-1.915, 6.896, -12.256], [-7.732, 8.754, -12.282], [0.874, 2.988, -12.233], [1.404, 8.596, -11.927], [-4.074, 7.475, -11.855], [-6.589, 11.396, -11.656], [-1.389, 3.368, -11.629], [-0.751, 8.602, -11.568], [2.251, 4.601, -11.5], [-6.687, 4.167, -11.543], [-6.141, 7.909, -10.971], [-10.11, 6.027, -10.128], [2.004, 6.694, -10.048], [-1.864, 5.797, -10.026], [-5.966, 2.152, -9.949], [-2.027, 1.746, -9.682], [-6.107, 5.816, -9.596], [-6.023, 10.044, -9.578], [0.068, 6.055, -8.374], [-3.906, 5.926, -8.35], [0.074, 1.976, -8.293], [-8.237, 5.976, -8.291], [-8.158, 10.092, -8.267], [-4.052, 2.07, -8.213], [-3.9, 10.017, -8.274], [0.049, 4.038, -7.056], [-0.051, 8.02, -7.008], [-8.094, 8.037, -7.025], [-4.0, 7.96, -7.03], [0.005, 0.011, -6.943], [-8.041, 4.004, -6.962], [-3.961, 4.032, -6.926], [-10.028, 3.997, -5.659], [1.992, 4.013, -5.678], [-6.013, 4.028, -5.688], [-6.038, 8.014, -5.752], [1.972, 8.032, -5.696], [-1.938, 4.019, -5.691], [-2.031, 8.015, -5.687], [-6.018, 10.03, -4.14], [-10.03, 6.018, -4.14], [-2.006, 10.03, -4.14], [-6.018, 6.018, -4.14], [2.006, 6.018, -4.14], [-2.006, 2.006, -4.14], [-2.006, 6.018, -4.14], [-4.012, 10.03, -2.588], [-8.024, 6.018, -2.588], [-4.012, 2.006, -2.588], [-4.012, 6.018, -2.588], [-8.024, 10.03, -2.588], [0.0, 2.006, -2.588], [0.0, 6.018, -2.588], [-8.024, 4.012, -1.294], [-8.024, 8.024, -1.294], [-4.012, 4.012, -1.294], [-4.012, 8.024, -1.294], [0.0, 0.0, -1.294], [0.0, 4.012, -1.294], [0.0, 8.024, -1.294], [-10.03, 4.012, 0.0], [2.006, 4.012, 0.0], [-6.018, 4.012, 0.0], [-6.018, 8.024, 0.0], [2.006, 8.024, 0.0], [-2.006, 4.012, 0.0], [-2.006, 8.024, 0.0], [-6.018, 10.03, 1.552], [-10.03, 6.018, 1.552], [-2.006, 10.03, 1.552], [-6.018, 6.018, 1.552], [2.006, 6.018, 1.552], [-2.006, 2.006, 1.552], [-2.006, 6.018, 1.552], [-4.012, 10.03, 3.104], [-8.024, 6.018, 3.104], [-4.012, 2.006, 3.104], [-4.012, 6.018, 3.104], [-8.024, 10.03, 3.104], [0.0, 2.006, 3.104], [0.0, 6.018, 3.104], [-8.024, 4.012, 4.398], [-8.024, 8.024, 4.398], [-4.012, 4.012, 4.398], [-4.012, 8.024, 4.398], [0.0, 0.0, 4.398], [0.0, 4.012, 4.398], [0.0, 8.024, 4.398], [-10.028, 4.059, 5.702], [2.002, 3.993, 5.688], [-6.015, 4.003, 5.685], [-6.018, 8.03, 5.66], [1.992, 8.013, 5.733], [-2.006, 4.044, 5.694], [-1.996, 7.948, 5.698], [-6.006, 10.044, 7.183], [-5.958, 1.953, 7.176], [-2.024, 2.052, 7.234], [-6.031, 6.036, 7.201], [1.934, 5.962, 7.266], [-10.026, 6.049, 7.309], [-1.973, 5.983, 7.347], [-8.02, 9.966, 8.697], [-3.959, 9.991, 8.676], [-4.077, 6.005, 8.796], [-0.051, 2.101, 8.819], [-4.025, 2.023, 8.82], [-7.99, 5.992, 8.87], [0.016, 5.961, 8.976], [3.98, 8.002, 9.901], [-3.951, 8.046, 10.017], [-7.796, 8.041, 10.062], [-4.349, 4.027, 10.09], [-7.889, 3.879, 10.065], [0.205, 8.07, 10.174], [-0.022, 3.966, 10.398], [-10.013, 4.023, 10.994], [-1.899, 7.88, 11.219], [-8.924, 5.999, 11.452], [-9.815, 8.155, 11.502], [2.23, 8.017, 11.446], [-5.811, 8.159, 11.49], [-1.566, 2.214, 11.641], [-2.779, 4.107, 11.789], [-6.194, 4.032, 11.736], [-5.557, 10.244, 12.196], [0.805, 2.657, 12.337], [-7.871, 8.307, 12.482], [-2.392, 6.212, 12.45], [-6.494, 6.169, 12.523], [-3.541, 8.482, 12.653], [2.46, 6.219, 12.739], [-4.246, 2.583, 12.835], [-0.892, 4.317, 12.849], [-10.265, 4.454, 13.085], [-1.327, 8.581, 13.409], [-8.018, 4.664, 13.513], [-4.464, 6.437, 13.542], [-7.338, 10.395, 13.549], [1.235, 4.548, 13.688], [-0.786, 0.497, 13.605], [-2.053, 2.423, 13.764], [-6.658, 2.75, 13.63], [-0.046, 6.569, 13.848], [-5.786, 8.367, 13.759], [-9.336, 6.631, 13.886], [-3.252, 4.56, 13.983], [0.57, 8.944, 14.677], [-0.063, 2.982, 14.767], [-5.958, 5.008, 14.666], [-5.196, 10.937, 14.636], [-8.785, 8.978, 14.756], [-2.563, 7.06, 14.736], [-7.331, 7.102, 14.882], [-3.921, 9.114, 14.9], [1.946, 7.102, 14.968], [-1.335, 5.13, 15.08], [-4.725, 3.119, 15.031], [-10.808, 5.2, 15.119], [0.899, 5.15, 15.864], [-5.069, 7.131, 15.734], [-2.475, 3.112, 15.869], [-7.774, 11.176, 15.639], [-8.452, 5.16, 15.723], [-1.747, 9.18, 15.727], [-9.826, 7.123, 16.301], [-3.732, 5.167, 16.319], [-1.08, 1.105, 16.199], [-6.449, 9.154, 16.124], [-7.066, 3.16, 16.175], [-0.409, 7.156, 16.313], [-8.694, 9.126, 17.002], [-2.687, 7.157, 17.018], [-0.007, 3.091, 17.052], [-5.359, 11.137, 16.895], [-6.027, 5.142, 16.95], [0.676, 9.124, 17.002], [-7.361, 7.024, 17.217], [-1.291, 4.984, 17.34], [-10.662, 4.962, 17.349], [-4.024, 9.034, 17.204], [-4.68, 2.963, 17.295], [2.039, 7.007, 17.289], [1.416, 4.57, 18.221], [-4.648, 6.615, 18.144], [-1.92, 2.537, 18.202], [-7.307, 10.612, 18.099], [-7.971, 4.576, 18.104], [-1.282, 8.607, 18.173], [-9.261, 6.456, 18.463], [-3.252, 4.421, 18.469], [-0.605, 0.447, 18.466], [-5.969, 8.49, 18.359], [-6.642, 2.455, 18.392], [0.1, 6.448, 18.49], [-8.189, 8.469, 19.181], [-2.195, 6.438, 19.186], [0.491, 2.423, 19.23], [-4.888, 10.458, 19.119], [-5.542, 4.433, 19.135], [1.134, 8.44, 19.208], [-6.884, 6.435, 19.661], [-0.861, 4.434, 19.76], [-10.216, 4.433, 19.744], [-3.515, 8.459, 19.649], [-4.175, 2.44, 19.718], [2.471, 6.44, 19.74], [1.396, 4.459, 20.491], [-4.589, 6.463, 20.398], [-1.934, 2.444, 20.476], [-7.278, 10.46, 20.406], [-7.934, 4.432, 20.385], [-1.259, 8.468, 20.437], [-9.312, 6.606, 20.722], [-3.293, 4.593, 20.751], [-0.631, 0.564, 20.752], [-5.945, 8.585, 20.661], [-6.61, 2.563, 20.684], [0.036, 6.593, 20.779], [-8.672, 8.997, 21.617], [-2.647, 6.996, 21.605], [0.004, 2.982, 21.648], [-5.323, 10.986, 21.57], [-5.983, 4.977, 21.549], [0.681, 8.995, 21.635], [-7.346, 7.127, 21.853], [-1.349, 5.118, 21.958], [-10.712, 5.125, 21.917], [-4.004, 9.114, 21.838], [-4.682, 3.109, 21.897], [1.994, 7.122, 21.95], [0.93, 5.131, 22.667], [-5.095, 7.128, 22.572], [-2.42, 3.12, 22.655], [-7.755, 11.145, 22.614], [-8.426, 5.14, 22.562], [-1.752, 9.138, 22.629], [-9.786, 7.125, 23.157], [-3.722, 5.14, 23.18], [-1.059, 1.108, 23.198], [-6.441, 9.131, 23.107], [-7.108, 3.134, 23.076], [-0.383, 7.136, 23.229], [-8.698, 9.122, 23.9], [-2.664, 7.132, 23.904], [0.014, 3.101, 23.932], [-5.369, 11.124, 23.842], [-6.035, 5.126, 23.822], [0.686, 9.128, 23.92], [-7.356, 7.001, 24.146], [-1.284, 4.988, 24.236], [-10.682, 4.975, 24.214], [-4.031, 9.007, 24.112], [-4.641, 2.977, 24.158], [2.037, 6.974, 24.24], [1.407, 4.552, 25.107], [-4.637, 6.598, 25.001], [-1.923, 2.569, 25.075], [-7.292, 10.602, 25.057], [-8.005, 4.588, 24.978], [-1.278, 8.608, 25.058], [-9.289, 6.467, 25.332], [-3.242, 4.437, 25.38], [-0.59, 0.426, 25.408], [-5.951, 8.466, 25.29], [-6.636, 2.453, 25.21], [0.107, 6.426, 25.483], [-8.164, 8.479, 26.099], [-2.187, 6.438, 26.107], [0.46, 2.428, 26.165], [-4.85, 10.464, 26.07], [-5.531, 4.421, 25.981], [1.141, 8.431, 26.102], [-6.876, 6.416, 26.537], [-0.884, 4.445, 26.671], [-10.203, 4.434, 26.629], [-3.51, 8.418, 26.503], [-4.12, 2.451, 26.568], [2.44, 6.428, 26.68]]}}, {"contact_face": "(010)", "contact_strains_percent": [-0.5, -6.4], "area_angstrom2": 96.6, "formula": "Al24In30Ni97P55Si48", "electron_barrier_eV": 1.29, "hole_barrier_eV": 0.94, "interface_energy_J_per_m2": 1.2, "rough_electron_barriers_at_the_semiconductors_upper_and_lower_faces_from_the_field_in_its_middle_eV": [1.36, 1.21], "k_mesh": [4, 2, 1], "largest_force_eV_per_angstrom": 0.072, "relaxation_settled": true, "thickest_mixed_layer_angstrom": 0.1, "contact_atoms": 145, "contact_atoms_over_3.6_angstrom_from_the_semiconductors": 105, "structure_from_the_learned_potential": {"lattice_angstrom": [[8.024, 0.0, 0.0], [0.0, 12.035, 0.0], [-3.142, -0.353, 42.12]], "species": ["Ni", "Ni", "Ni", "Ni", "Ni", "Ni", "Ni", "Si", "Si", "Si", "Ni", "Ni", "Si", "Ni", "Ni", "Si", "Si", "Ni", "Si", "Ni", "Ni", "Si", "Ni", "Ni", "Si", "Ni", "Si", "Si", "Si", "Ni", "Ni", "Ni", "Ni", "Ni", "Ni", "Ni", "P", "P", "P", "Ni", "P", "P", "P", "In", "In", "In", "In", "In", "In", "P", "P", "P", "P", "P", "P", "Al", "Al", "Al", "Al", "Al", "Al", "P", "P", "P", "P", "P", "P", "In", "In", "In", "In", "In", "In", "P", "P", "P", "P", "P", "P", "Al", "Al", "Al", "Al", "Al", "Al", "P", "P", "P", "P", "P", "P", "In", "In", "In", "In", "In", "In", "P", "P", "P", "P", "P", "P", "Al", "Al", "Al", "Al", "Al", "Al", "P", "P", "P", "P", "P", "P", "In", "In", "In", "In", "In", "In", "P", "P", "P", "P", "P", "P", "Al", "Al", "Al", "Al", "Al", "Al", "P", "P", "P", "P", "P", "P", "In", "In", "In", "In", "In", "In", "P", "Ni", "Ni", "Ni", "Ni", "Ni", "Ni", "Ni", "Si", "Si", "Si", "Si", "Si", "Si", "Ni", "Ni", "Ni", "Ni", "Ni", "Ni", "Si", "Si", "Ni", "Si", "Si", "Ni", "Si", "Si", "Ni", "Ni", "Ni", "Ni", "Ni", "Ni", "Ni", "Ni", "Ni", "Si", "Si", "Si", "Ni", "Ni", "Ni", "Ni", "Ni", "Ni", "Si", "Si", "Si", "Ni", "Ni", "Ni", "Ni", "Ni", "Ni", "Si", "Si", "Si", "Si", "Si", "Si", "Ni", "Ni", "Ni", "Ni", "Ni", "Ni", "Ni", "Ni", "Ni", "Ni", "Ni", "Ni", "Si", "Si", "Si", "Ni", "Ni", "Ni", "Ni", "Ni", "Ni", "Si", "Si", "Si", "Ni", "Ni", "Ni", "Ni", "Ni", "Ni", "Si", "Si", "Si", "Si", "Si", "Si", "Ni", "Ni", "Ni", "Ni", "Ni", "Ni", "Ni", "Ni", "Ni", "Ni", "Ni", "Ni"], "cartesian_positions_angstrom": [[0.716, 10.12, -15.337], [3.819, 9.385, -15.313], [0.847, 6.152, -15.257], [3.372, 6.079, -15.264], [6.016, 2.035, -15.244], [1.05, 1.452, -15.229], [6.4, 5.45, -15.157], [7.746, 3.481, -15.089], [5.103, 7.476, -15.056], [2.472, 11.507, -15.076], [4.726, 11.884, -15.067], [3.482, 1.941, -15.023], [1.966, 8.111, -15.048], [1.997, 3.929, -15.02], [7.294, 7.928, -14.981], [4.548, 3.996, -15.003], [7.266, 0.03, -15.002], [6.219, 10.027, -14.999], [1.854, 2.322, -13.307], [0.912, 11.807, -13.307], [2.207, 9.694, -13.319], [4.488, 10.107, -13.302], [0.307, 4.887, -13.271], [6.138, 3.693, -13.285], [7.943, 9.736, -13.307], [7.471, 1.677, -13.226], [2.306, 5.8, -13.273], [6.802, 6.478, -13.176], [5.095, 1.52, -13.201], [4.545, 5.479, -13.168], [3.705, 7.81, -13.117], [0.769, 7.588, -13.028], [3.401, -0.018, -13.008], [6.344, 11.344, -12.75], [6.149, 8.77, -12.558], [2.148, 4.012, -11.769], [7.887, 3.388, -11.776], [5.221, 7.041, -11.651], [4.531, 3.823, -11.659], [3.426, 1.919, -11.658], [2.171, 8.08, -11.449], [7.655, 0.481, -11.41], [2.028, 0.116, -11.294], [6.15, 10.019, -10.283], [1.984, 5.874, -9.985], [6.087, 2.185, -9.863], [2.108, 10.055, -9.806], [5.784, 5.533, -9.678], [1.955, 2.464, -9.628], [4.229, 10.047, -8.434], [7.994, 10.023, -8.418], [7.966, 5.987, -8.387], [4.064, 2.027, -8.224], [3.829, 5.996, -8.162], [8.01, 2.055, -8.132], [7.994, 8.024, -7.081], [4.04, 8.066, -7.031], [4.076, 12.008, -7.036], [8.053, 11.994, -7.011], [7.999, 4.073, -6.931], [3.975, 4.009, -6.901], [6.054, -0.011, -5.699], [5.999, 4.027, -5.657], [6.029, 8.026, -5.712], [2.053, -0.026, -5.731], [1.97, 4.01, -5.648], [1.994, 8.043, -5.752], [6.018, 10.03, -4.14], [6.018, 2.006, -4.14], [6.018, 6.018, -4.14], [2.006, 10.03, -4.14], [2.006, 2.006, -4.14], [2.006, 6.018, -4.14], [0.0, 10.03, -2.588], [0.0, 2.006, -2.588], [0.0, 6.018, -2.588], [4.012, 10.03, -2.588], [4.012, 2.006, -2.588], [4.012, 6.018, -2.588], [0.0, 0.0, -1.294], [0.0, 4.012, -1.294], [0.0, 8.024, -1.294], [4.012, 12.035, -1.294], [4.012, 4.012, -1.294], [4.012, 8.024, -1.294], [6.018, 0.0, 0.0], [6.018, 4.012, 0.0], [6.018, 8.024, 0.0], [2.006, 0.0, 0.0], [2.006, 4.012, 0.0], [2.006, 8.024, 0.0], [6.018, 10.03, 1.552], [6.018, 2.006, 1.552], [6.018, 6.018, 1.552], [2.006, 10.03, 1.552], [2.006, 2.006, 1.552], [2.006, 6.018, 1.552], [0.0, 10.03, 3.104], [0.0, 2.006, 3.104], [0.0, 6.018, 3.104], [4.012, 10.03, 3.104], [4.012, 2.006, 3.104], [4.012, 6.018, 3.104], [0.0, 0.0, 4.398], [0.0, 4.012, 4.398], [0.0, 8.024, 4.398], [4.012, 12.035, 4.398], [4.012, 4.012, 4.398], [4.012, 8.024, 4.398], [6.012, -0.004, 5.69], [6.009, 4.002, 5.681], [6.011, 8.014, 5.695], [2.013, -0.008, 5.699], [2.016, 4.008, 5.681], [2.013, 8.022, 5.694], [5.978, 5.998, 7.249], [5.997, 2.005, 7.248], [2.022, 6.008, 7.244], [6.003, 10.027, 7.25], [2.03, 2.011, 7.248], [2.023, 10.022, 7.269], [8.014, 5.975, 8.74], [8.025, 2.02, 8.751], [8.016, 10.016, 8.779], [4.016, 2.006, 8.846], [3.996, 6.0, 8.849], [4.025, 10.026, 8.852], [8.0, 7.966, 10.023], [0.028, 0.02, 10.028], [8.009, 4.004, 10.076], [4.015, 8.012, 10.166], [4.043, 0.001, 10.163], [3.984, 4.001, 10.181], [1.935, 8.007, 11.339], [6.11, 0.064, 11.377], [1.98, 0.013, 11.392], [6.068, 7.925, 11.403], [6.04, 4.05, 11.437], [1.936, 3.936, 11.445], [6.486, 10.031, 12.809], [1.716, 6.026, 12.903], [1.592, 10.044, 12.915], [6.369, 2.07, 13.002], [1.644, 1.908, 13.074], [6.35, 5.985, 13.115], [4.015, 9.423, 13.768], [8.044, 9.739, 14.97], [0.09, 6.394, 15.032], [5.327, 10.492, 15.162], [2.754, 5.697, 15.204], [8.024, 2.101, 15.264], [5.375, 1.788, 15.246], [2.766, 2.437, 15.249], [4.423, 3.97, 15.329], [3.718, 0.281, 15.428], [7.078, 11.936, 15.421], [1.082, 4.206, 15.44], [6.435, 8.212, 15.455], [1.73, 7.892, 15.467], [2.716, 10.151, 15.46], [4.052, 8.131, 15.51], [6.746, 4.14, 15.526], [5.38, 6.129, 15.523], [1.376, 0.153, 15.522], [8.047, 7.991, 17.115], [1.032, 10.436, 17.08], [7.034, 5.846, 17.174], [5.374, 12.002, 17.16], [1.648, 1.85, 17.202], [6.428, 2.442, 17.18], [2.715, 3.983, 17.214], [4.326, 9.88, 17.238], [3.741, 6.423, 17.214], [6.821, 10.073, 17.207], [1.454, 6.056, 17.294], [4.148, 2.024, 17.354], [0.206, 3.767, 17.504], [5.138, 4.505, 17.483], [2.846, 11.785, 17.494], [5.517, 7.813, 17.512], [7.804, 0.556, 17.477], [2.467, 8.546, 17.509], [7.041, 11.359, 19.243], [1.678, 7.359, 19.28], [4.359, 3.341, 19.286], [5.952, 1.386, 19.179], [0.574, 9.445, 19.12], [3.267, 5.405, 19.204], [5.421, 9.801, 19.245], [8.058, 5.811, 19.256], [2.698, 1.807, 19.272], [4.18, 0.014, 19.266], [6.886, 7.997, 19.27], [1.516, 4.012, 19.3], [2.946, 10.08, 19.372], [5.612, 6.061, 19.348], [0.264, 2.062, 19.373], [3.934, 7.828, 19.388], [6.614, 3.817, 19.37], [1.262, 11.847, 19.358], [4.244, 9.609, 21.19], [6.904, 5.608, 21.19], [1.552, 1.587, 21.212], [1.285, 10.371, 21.165], [3.968, 6.366, 21.208], [6.635, 2.36, 21.192], [2.397, 8.334, 21.264], [5.067, 4.321, 21.256], [7.728, 0.314, 21.234], [5.442, 11.59, 21.138], [8.129, 7.59, 21.151], [2.773, 3.571, 21.183], [2.992, 11.817, 21.229], [5.676, 7.805, 21.237], [0.32, 3.801, 21.258], [4.428, 1.797, 21.156], [7.105, 9.825, 21.141], [1.759, 5.815, 21.159], [7.166, 11.198, 23.102], [1.827, 7.186, 23.136], [4.486, 3.168, 23.118], [6.05, 1.207, 23.068], [0.705, 9.228, 23.052], [3.386, 5.216, 23.092], [5.458, 9.77, 23.08], [8.145, 5.755, 23.058], [2.778, 1.746, 23.095], [4.21, -0.074, 23.125], [6.879, 7.951, 23.138], [1.545, 3.926, 23.161], [2.996, 9.986, 23.153], [5.676, 5.976, 23.15], [0.317, 1.952, 23.168], [4.034, 7.75, 23.174], [6.706, 3.734, 23.171], [1.355, 11.76, 23.136], [4.254, 9.577, 25.017], [6.983, 5.501, 24.987], [1.594, 1.524, 25.041], [1.395, 10.246, 25.019], [4.038, 6.225, 25.078], [6.715, 2.203, 25.057], [2.509, 8.176, 25.119], [5.148, 4.175, 25.07], [7.845, 0.149, 25.074], [5.514, 11.53, 24.986], [8.174, 7.474, 24.97], [2.818, 3.489, 25.063], [3.05, 11.75, 25.086], [5.695, 7.736, 25.102], [0.364, 3.682, 25.097], [4.482, 1.722, 24.953], [7.186, 9.733, 24.934], [1.816, 5.71, 24.961]]}, "structure_relaxed_in_r2scan": {"lattice_angstrom": [[8.024, 0.0, 0.0], [0.0, 12.035, 0.0], [-3.172, -0.335, 42.116]], "species": ["Ni", "Ni", "Ni", "Ni", "Ni", "Ni", "Ni", "Si", "Si", "Si", "Ni", "Ni", "Si", "Ni", "Ni", "Si", "Si", "Ni", "Si", "Ni", "Ni", "Si", "Ni", "Ni", "Si", "Ni", "Si", "Si", "Si", "Ni", "Ni", "Ni", "Ni", "Ni", "Ni", "Ni", "P", "P", "P", "Ni", "P", "P", "P", "In", "In", "In", "In", "In", "In", "P", "P", "P", "P", "P", "P", "Al", "Al", "Al", "Al", "Al", "Al", "P", "P", "P", "P", "P", "P", "In", "In", "In", "In", "In", "In", "P", "P", "P", "P", "P", "P", "Al", "Al", "Al", "Al", "Al", "Al", "P", "P", "P", "P", "P", "P", "In", "In", "In", "In", "In", "In", "P", "P", "P", "P", "P", "P", "Al", "Al", "Al", "Al", "Al", "Al", "P", "P", "P", "P", "P", "P", "In", "In", "In", "In", "In", "In", "P", "P", "P", "P", "P", "P", "Al", "Al", "Al", "Al", "Al", "Al", "P", "P", "P", "P", "P", "P", "In", "In", "In", "In", "In", "In", "P", "Ni", "Ni", "Ni", "Ni", "Ni", "Ni", "Ni", "Si", "Si", "Si", "Si", "Si", "Si", "Ni", "Ni", "Ni", "Ni", "Ni", "Ni", "Si", "Si", "Ni", "Si", "Si", "Ni", "Si", "Si", "Ni", "Ni", "Ni", "Ni", "Ni", "Ni", "Ni", "Ni", "Ni", "Si", "Si", "Si", "Ni", "Ni", "Ni", "Ni", "Ni", "Ni", "Si", "Si", "Si", "Ni", "Ni", "Ni", "Ni", "Ni", "Ni", "Si", "Si", "Si", "Si", "Si", "Si", "Ni", "Ni", "Ni", "Ni", "Ni", "Ni", "Ni", "Ni", "Ni", "Ni", "Ni", "Ni", "Si", "Si", "Si", "Ni", "Ni", "Ni", "Ni", "Ni", "Ni", "Si", "Si", "Si", "Ni", "Ni", "Ni", "Ni", "Ni", "Ni", "Si", "Si", "Si", "Si", "Si", "Si", "Ni", "Ni", "Ni", "Ni", "Ni", "Ni", "Ni", "Ni", "Ni", "Ni", "Ni", "Ni"], "cartesian_positions_angstrom": [[0.754, 10.118, -15.354], [3.811, 9.389, -15.333], [0.87, 6.174, -15.269], [3.4, 6.06, -15.27], [6.026, 2.015, -15.239], [1.037, 1.47, -15.235], [6.41, 5.474, -15.157], [7.726, 3.492, -15.108], [5.098, 7.5, -15.061], [2.464, 11.542, -15.063], [4.712, 11.878, -15.08], [3.488, 1.941, -14.955], [1.975, 8.12, -15.048], [1.98, 3.931, -15.07], [7.294, 7.935, -14.987], [4.549, 4.007, -15.011], [7.273, 0.037, -14.981], [6.238, 10.046, -15.022], [1.773, 2.377, -13.315], [0.929, 11.8, -13.309], [2.21, 9.676, -13.306], [4.5, 10.099, -13.334], [0.313, 4.892, -13.305], [6.13, 3.675, -13.326], [7.959, 9.731, -13.334], [7.459, 1.645, -13.168], [2.326, 5.794, -13.28], [6.818, 6.487, -13.156], [5.109, 1.481, -13.184], [4.577, 5.5, -13.162], [3.719, 7.811, -13.113], [0.792, 7.566, -13.045], [3.415, -0.054, -12.989], [6.354, 11.333, -12.759], [6.157, 8.789, -12.58], [2.143, 4.013, -11.755], [7.888, 3.405, -11.788], [5.238, 7.089, -11.635], [4.491, 3.827, -11.68], [3.398, 1.921, -11.72], [2.17, 8.084, -11.439], [7.677, 0.418, -11.382], [2.016, 0.098, -11.273], [6.16, 10.004, -10.284], [1.954, 5.853, -9.984], [6.085, 2.27, -9.862], [2.102, 10.046, -9.783], [5.75, 5.546, -9.662], [1.967, 2.432, -9.644], [4.226, 10.038, -8.441], [7.992, 10.008, -8.417], [7.942, 5.982, -8.389], [4.067, 2.038, -8.228], [3.802, 5.998, -8.161], [8.008, 2.048, -8.155], [7.986, 8.016, -7.071], [4.033, 8.068, -7.025], [4.073, 12.006, -7.038], [8.048, 11.989, -7.013], [7.993, 4.065, -6.938], [3.971, 4.013, -6.893], [6.05, -0.008, -5.698], [5.997, 4.026, -5.656], [6.021, 8.025, -5.704], [2.049, -0.024, -5.731], [1.962, 4.01, -5.646], [1.986, 8.04, -5.745], [6.018, 10.03, -4.14], [6.018, 2.006, -4.14], [6.018, 6.018, -4.14], [2.006, 10.03, -4.14], [2.006, 2.006, -4.14], [2.006, 6.018, -4.14], [0.0, 10.03, -2.588], [0.0, 2.006, -2.588], [0.0, 6.018, -2.588], [4.012, 10.03, -2.588], [4.012, 2.006, -2.588], [4.012, 6.018, -2.588], [0.0, 0.0, -1.294], [0.0, 4.012, -1.294], [0.0, 8.024, -1.294], [4.012, 12.035, -1.294], [4.012, 4.012, -1.294], [4.012, 8.024, -1.294], [6.018, 0.0, 0.0], [6.018, 4.012, 0.0], [6.018, 8.024, 0.0], [2.006, 0.0, 0.0], [2.006, 4.012, 0.0], [2.006, 8.024, 0.0], [6.018, 10.03, 1.552], [6.018, 2.006, 1.552], [6.018, 6.018, 1.552], [2.006, 10.03, 1.552], [2.006, 2.006, 1.552], [2.006, 6.018, 1.552], [0.0, 10.03, 3.104], [0.0, 2.006, 3.104], [0.0, 6.018, 3.104], [4.012, 10.03, 3.104], [4.012, 2.006, 3.104], [4.012, 6.018, 3.104], [0.0, 0.0, 4.398], [0.0, 4.012, 4.398], [0.0, 8.024, 4.398], [4.012, 12.035, 4.398], [4.012, 4.012, 4.398], [4.012, 8.024, 4.398], [6.012, 0.001, 5.696], [6.009, 4.007, 5.69], [6.011, 8.019, 5.701], [2.013, -0.001, 5.705], [2.016, 4.01, 5.69], [2.014, 8.03, 5.702], [5.987, 6.004, 7.25], [6.003, 2.008, 7.25], [2.033, 6.013, 7.241], [6.007, 10.032, 7.249], [2.036, 2.013, 7.253], [2.03, 10.031, 7.271], [8.026, 5.986, 8.738], [8.03, 2.03, 8.759], [8.02, 10.027, 8.778], [4.023, 2.013, 8.848], [4.005, 6.01, 8.848], [4.031, 10.039, 8.854], [8.009, 7.978, 10.018], [0.018, 0.028, 10.034], [8.03, 4.019, 10.077], [4.023, 8.025, 10.159], [4.047, 0.013, 10.168], [4.002, 4.009, 10.176], [1.94, 8.044, 11.341], [6.11, 0.085, 11.407], [1.978, 0.013, 11.394], [6.079, 7.948, 11.399], [6.058, 4.071, 11.442], [1.964, 3.953, 11.456], [6.502, 10.041, 12.815], [1.702, 6.059, 12.879], [1.587, 10.064, 12.945], [6.442, 2.107, 13.004], [1.637, 1.909, 13.057], [6.327, 6.011, 13.112], [4.032, 9.414, 13.752], [8.036, 9.744, 14.989], [0.106, 6.375, 15.026], [5.32, 10.532, 15.15], [2.746, 5.652, 15.174], [8.016, 2.062, 15.226], [5.347, 1.77, 15.209], [2.783, 2.432, 15.224], [4.421, 3.963, 15.384], [3.701, 0.264, 15.443], [7.093, 11.912, 15.474], [1.056, 4.192, 15.485], [6.42, 8.24, 15.48], [1.748, 7.859, 15.492], [2.722, 10.122, 15.45], [4.068, 8.126, 15.514], [6.743, 4.106, 15.55], [5.412, 6.123, 15.522], [1.381, 0.124, 15.543], [8.049, 7.972, 17.1], [1.043, 10.405, 17.075], [7.061, 5.817, 17.176], [5.381, 12.004, 17.17], [1.688, 1.828, 17.18], [6.416, 2.389, 17.139], [2.71, 3.959, 17.208], [4.362, 9.863, 17.228], [3.74, 6.378, 17.167], [6.827, 10.062, 17.227], [1.458, 6.034, 17.298], [4.152, 2.018, 17.373], [0.191, 3.699, 17.529], [5.165, 4.5, 17.505], [2.85, 11.751, 17.512], [5.507, 7.764, 17.528], [7.839, 0.578, 17.503], [2.495, 8.546, 17.516], [7.012, 11.356, 19.234], [1.65, 7.35, 19.264], [4.326, 3.345, 19.283], [5.972, 1.387, 19.185], [0.601, 9.432, 19.13], [3.274, 5.415, 19.191], [5.426, 9.764, 19.269], [8.058, 5.781, 19.283], [2.688, 1.791, 19.29], [4.182, 0.05, 19.26], [6.898, 8.005, 19.251], [1.519, 4.032, 19.286], [2.977, 10.095, 19.386], [5.627, 6.069, 19.372], [0.285, 2.077, 19.425], [3.911, 7.806, 19.407], [6.592, 3.795, 19.39], [1.238, 11.825, 19.375], [4.237, 9.564, 21.2], [6.892, 5.565, 21.201], [1.554, 1.531, 21.23], [1.322, 10.371, 21.174], [4.008, 6.363, 21.208], [6.67, 2.358, 21.201], [2.365, 8.341, 21.242], [5.04, 4.323, 21.246], [7.702, 0.315, 21.223], [5.419, 11.55, 21.131], [8.107, 7.551, 21.155], [2.743, 3.53, 21.18], [3.0, 11.834, 21.229], [5.686, 7.827, 21.225], [0.322, 3.83, 21.255], [4.466, 1.814, 21.155], [7.151, 9.842, 21.147], [1.804, 5.833, 21.154], [7.111, 11.222, 23.102], [1.784, 7.189, 23.122], [4.432, 3.18, 23.114], [6.061, 1.218, 23.076], [0.736, 9.22, 23.064], [3.409, 5.222, 23.095], [5.45, 9.754, 23.083], [8.14, 5.734, 23.058], [2.771, 1.718, 23.111], [4.217, -0.034, 23.126], [6.883, 8.006, 23.134], [1.554, 3.971, 23.158], [3.016, 10.042, 23.142], [5.702, 6.036, 23.144], [0.335, 2.002, 23.156], [3.983, 7.742, 23.159], [6.65, 3.725, 23.172], [1.298, 11.746, 23.141], [4.243, 9.552, 25.016], [6.972, 5.46, 24.991], [1.571, 1.506, 25.058], [1.416, 10.269, 25.025], [4.042, 6.257, 25.076], [6.726, 2.221, 25.058], [2.46, 8.206, 25.09], [5.099, 4.21, 25.057], [7.802, 0.183, 25.074], [5.48, 11.525, 24.987], [8.129, 7.447, 24.965], [2.78, 3.477, 25.071], [3.048, 11.786, 25.081], [5.688, 7.768, 25.085], [0.361, 3.701, 25.072], [4.491, 1.762, 24.942], [7.209, 9.771, 24.904], [1.835, 5.743, 24.945]]}}, {"contact_face": "(101)", "contact_strains_percent": [6.7, -4.8], "area_angstrom2": 96.6, "formula": "Al24In24Ni83P56Si37", "electron_barrier_eV": 1.21, "hole_barrier_eV": 1.02, "interface_energy_J_per_m2": 1.34, "rough_electron_barriers_at_the_semiconductors_upper_and_lower_faces_from_the_field_in_its_middle_eV": [1.12, 1.3], "k_mesh": [4, 4, 1], "largest_force_eV_per_angstrom": 0.051, "relaxation_settled": true, "thickest_mixed_layer_angstrom": 2.0, "contact_atoms": 120, "contact_atoms_over_3.6_angstrom_from_the_semiconductors": 69, "structure_from_the_learned_potential": {"lattice_angstrom": [[4.012, 8.024, 0.0], [-8.024, 8.024, 0.0], [3.245, -2.032, 37.471]], "species": ["Si", "Si", "Si", "Ni", "Ni", "Ni", "Ni", "Ni", "Ni", "Ni", "Ni", "Ni", "Si", "Si", "Si", "Ni", "Ni", "Ni", "Ni", "Ni", "Si", "Ni", "Si", "P", "Ni", "Ni", "Ni", "Ni", "Ni", "Ni", "Ni", "Ni", "Si", "P", "P", "P", "P", "P", "P", "In", "In", "In", "In", "In", "In", "P", "P", "P", "P", "P", "P", "Al", "Al", "Al", "Al", "Al", "Al", "P", "P", "P", "P", "P", "P", "In", "In", "In", "In", "In", "In", "P", "P", "P", "P", "P", "P", "Al", "Al", "Al", "Al", "Al", "Al", "P", "P", "P", "P", "P", "P", "In", "In", "In", "In", "In", "In", "P", "P", "P", "P", "P", "P", "Al", "Al", "Al", "Al", "Al", "Al", "P", "P", "P", "P", "P", "P", "In", "In", "In", "In", "In", "In", "P", "P", "P", "P", "P", "P", "Al", "Al", "Al", "Al", "Al", "Ni", "P", "P", "P", "Al", "P", "P", "P", "Ni", "Ni", "Ni", "Ni", "Ni", "Ni", "P", "Ni", "Ni", "Ni", "Si", "Ni", "Ni", "Si", "Si", "Si", "Si", "Si", "Si", "Ni", "Ni", "Ni", "Ni", "Ni", "Ni", "Ni", "Ni", "Ni", "Si", "Si", "Si", "Ni", "Ni", "Ni", "Ni", "Ni", "Ni", "Si", "Si", "Si", "Ni", "Ni", "Ni", "Ni", "Ni", "Ni", "Ni", "Ni", "Ni", "Si", "Si", "Si", "Si", "Si", "Si", "Ni", "Ni", "Ni", "Ni", "Ni", "Ni", "Ni", "Ni", "Ni", "Si", "Si", "Si", "Ni", "Ni", "Ni", "Ni", "Ni", "Ni", "Si", "Si", "Si", "Ni", "Ni", "Ni", "Ni", "Ni", "Ni", "Ni", "Ni", "Ni", "Si", "Si", "Si"], "cartesian_positions_angstrom": [[-3.492, 9.104, -15.373], [-0.93, 6.439, -15.316], [1.829, 3.84, -15.083], [-3.755, 6.731, -15.016], [-1.172, 4.085, -14.934], [-6.381, 9.516, -14.791], [3.827, 7.713, -14.795], [-1.702, 10.582, -14.73], [-4.326, 13.272, -14.748], [1.029, 10.357, -14.693], [0.826, 7.866, -14.651], [-1.695, 13.069, -14.526], [-5.988, 7.258, -14.426], [-3.45, 4.53, -14.406], [-0.76, 1.836, -14.396], [-4.187, 10.858, -14.225], [-1.763, 8.155, -14.125], [0.627, 5.482, -13.928], [-1.98, 5.878, -13.239], [0.51, 3.186, -13.144], [2.379, 6.704, -13.3], [-4.432, 8.528, -13.182], [-0.229, 9.452, -13.008], [-2.941, 12.099, -12.912], [-0.703, 11.674, -12.663], [1.967, 8.93, -12.672], [-7.376, 8.725, -12.626], [-1.999, 3.405, -12.595], [-3.275, 14.288, -12.58], [-4.416, 6.233, -12.558], [-5.202, 12.521, -12.669], [-2.433, 9.906, -12.429], [-5.59, 10.247, -12.526], [-0.402, 4.861, -12.026], [-2.64, 7.704, -12.051], [-3.25, 4.716, -11.464], [-5.798, 7.624, -11.463], [3.16, 7.626, -11.366], [1.53, 3.798, -11.047], [-2.039, 2.078, -10.267], [-2.021, 10.534, -10.0], [-1.955, 13.445, -9.808], [-2.064, 6.325, -9.778], [2.174, 5.935, -9.655], [-6.028, 9.647, -9.615], [0.045, 10.061, -8.488], [-0.177, 1.951, -8.359], [0.013, 6.081, -8.316], [-3.918, 10.007, -8.266], [-4.037, 6.087, -8.189], [-3.884, 14.004, -8.131], [0.006, 8.116, -7.058], [-0.014, 3.987, -7.055], [-3.946, 3.998, -7.052], [3.952, 8.04, -6.962], [-3.995, 11.987, -6.918], [-4.005, 8.052, -6.921], [-1.941, 12.011, -5.699], [-6.05, 8.049, -5.685], [1.979, 4.003, -5.71], [1.958, 8.027, -5.685], [-1.979, 4.003, -5.709], [-1.969, 8.034, -5.693], [-2.006, 10.03, -4.14], [-6.018, 6.018, -4.14], [-6.018, 10.03, -4.14], [2.006, 6.018, -4.14], [2.006, 10.03, -4.14], [-2.006, 6.018, -4.14], [0.0, 10.03, -2.588], [-4.012, 6.018, -2.588], [-4.012, 10.03, -2.588], [-4.012, 14.041, -2.588], [0.0, 2.006, -2.588], [0.0, 6.018, -2.588], [0.0, 12.035, -1.294], [-4.012, 8.024, -1.294], [-4.012, 12.035, -1.294], [0.0, 0.0, -1.294], [0.0, 4.012, -1.294], [0.0, 8.024, -1.294], [-2.006, 12.035, 0.0], [-6.018, 8.024, 0.0], [2.006, 4.012, 0.0], [2.006, 8.024, 0.0], [-2.006, 4.012, 0.0], [-2.006, 8.024, 0.0], [-2.006, 10.03, 1.552], [-6.018, 6.018, 1.552], [-6.018, 10.03, 1.552], [2.006, 6.018, 1.552], [2.006, 10.03, 1.552], [-2.006, 6.018, 1.552], [0.0, 10.03, 3.104], [-4.012, 6.018, 3.104], [-4.012, 10.03, 3.104], [-4.012, 14.041, 3.104], [0.0, 2.006, 3.104], [0.0, 6.018, 3.104], [0.0, 12.035, 4.398], [-4.012, 8.024, 4.398], [-4.012, 12.035, 4.398], [0.0, 0.0, 4.398], [0.0, 4.012, 4.398], [0.0, 8.024, 4.398], [-1.977, 11.942, 5.651], [-6.01, 8.123, 5.659], [1.974, 4.012, 5.693], [1.989, 8.038, 5.731], [-2.01, 4.0, 5.72], [-1.999, 8.006, 5.722], [-5.88, 6.025, 6.998], [1.875, 6.002, 7.272], [-1.957, 5.992, 7.298], [-6.05, 10.087, 7.316], [-1.955, 9.996, 7.313], [1.884, 10.046, 7.323], [-3.89, 13.834, 8.404], [-4.05, 6.014, 8.722], [-4.007, 10.067, 8.812], [-0.092, 1.927, 8.852], [-0.052, 6.014, 8.954], [-0.022, 10.006, 9.028], [-3.974, 15.765, 9.633], [-4.088, 8.018, 9.999], [-3.807, 12.117, 10.003], [-0.19, 12.123, 10.143], [-0.087, 7.939, 10.402], [-0.066, 4.67, 10.736], [2.163, 4.833, 10.901], [-6.146, 7.929, 11.05], [2.212, 7.06, 11.064], [0.144, 2.235, 11.221], [-2.278, 4.809, 11.377], [-2.258, 8.406, 11.439], [-2.09, 12.294, 11.744], [-1.144, 6.429, 12.328], [1.599, 3.569, 12.51], [-4.114, 12.685, 12.728], [-6.234, 6.398, 12.613], [-0.025, 11.915, 12.654], [-3.609, 6.42, 12.71], [0.73, 9.854, 12.74], [-0.977, 3.846, 12.891], [-6.459, 9.067, 12.888], [-2.266, 10.316, 12.908], [-4.385, 15.168, 12.834], [1.005, 7.639, 12.88], [-1.151, 1.322, 13.071], [-4.592, 10.47, 13.398], [0.71, 5.382, 13.472], [-2.116, 7.986, 13.674], [-5.014, 7.739, 14.165], [-2.452, 5.14, 14.225], [0.389, 2.511, 14.317], [-5.094, 5.393, 14.551], [-2.584, 2.857, 14.572], [-7.802, 8.152, 14.76], [-0.368, 9.106, 14.639], [2.38, 6.42, 14.727], [-5.808, 11.989, 14.82], [-0.622, 6.651, 14.811], [-3.149, 11.714, 14.89], [-3.334, 9.296, 14.952], [-3.376, 13.91, 14.963], [-0.92, 11.234, 15.114], [1.838, 8.581, 15.156], [-5.832, 9.534, 15.355], [-0.59, 4.239, 15.388], [-3.26, 6.881, 15.429], [-3.407, 4.546, 16.306], [-5.979, 7.198, 16.264], [-0.721, 1.898, 16.298], [-1.734, 8.21, 16.549], [-4.439, 10.847, 16.626], [0.984, 5.511, 16.468], [-2.179, 10.379, 16.92], [-4.756, 13.071, 16.762], [0.484, 7.682, 16.819], [0.61, 10.143, 16.792], [-1.995, 12.836, 16.836], [3.346, 7.497, 16.865], [-4.061, 8.634, 17.181], [1.298, 3.268, 17.04], [-1.391, 5.981, 17.088], [-4.244, 6.276, 17.5], [-6.889, 8.938, 17.393], [-1.608, 3.605, 17.429], [-0.633, 11.498, 18.213], [-3.329, 14.156, 18.219], [2.005, 8.806, 18.152], [-0.822, 9.103, 18.584], [-3.509, 11.801, 18.595], [1.854, 6.418, 18.506], [-5.61, 7.602, 18.838], [-0.227, 2.221, 18.768], [-2.881, 4.928, 18.804], [-2.719, 7.388, 18.867], [-5.43, 10.061, 18.875], [-0.016, 4.694, 18.726], [-3.157, 9.581, 19.155], [-5.786, 12.258, 19.03], [-0.467, 6.881, 19.084], [-1.526, 13.217, 19.363], [-4.241, 15.867, 19.366], [1.166, 10.527, 19.31], [-1.639, 10.89, 20.252], [-4.346, 13.516, 20.279], [1.05, 8.179, 20.205], [-4.075, 6.497, 20.551], [-6.772, 9.124, 20.543], [-1.353, 3.836, 20.44], [-4.484, 8.679, 20.911], [0.896, 3.312, 20.714], [-1.838, 6.03, 20.825], [-1.678, 8.513, 20.867], [-4.24, 11.12, 20.915], [1.048, 5.77, 20.763], [-6.415, 6.922, 21.064], [-1.053, 1.633, 21.053], [-3.632, 4.245, 21.031], [-2.529, 12.597, 21.413], [2.805, 7.22, 21.394], [0.214, 9.92, 21.335]]}, "structure_relaxed_in_r2scan": {"lattice_angstrom": [[4.012, 8.024, 0.0], [-8.024, 8.024, 0.0], [3.305, -2.162, 37.511]], "species": ["Si", "Si", "Si", "Ni", "Ni", "Ni", "Ni", "Ni", "Ni", "Ni", "Ni", "Ni", "Si", "Si", "Si", "Ni", "Ni", "Ni", "Ni", "Ni", "Si", "Ni", "Si", "P", "Ni", "Ni", "Ni", "Ni", "Ni", "Ni", "Ni", "Ni", "Si", "P", "P", "P", "P", "P", "P", "In", "In", "In", "In", "In", "In", "P", "P", "P", "P", "P", "P", "Al", "Al", "Al", "Al", "Al", "Al", "P", "P", "P", "P", "P", "P", "In", "In", "In", "In", "In", "In", "P", "P", "P", "P", "P", "P", "Al", "Al", "Al", "Al", "Al", "Al", "P", "P", "P", "P", "P", "P", "In", "In", "In", "In", "In", "In", "P", "P", "P", "P", "P", "P", "Al", "Al", "Al", "Al", "Al", "Al", "P", "P", "P", "P", "P", "P", "In", "In", "In", "In", "In", "In", "P", "P", "P", "P", "P", "P", "Al", "Al", "Al", "Al", "Al", "Ni", "P", "P", "P", "Al", "P", "P", "P", "Ni", "Ni", "Ni", "Ni", "Ni", "Ni", "P", "Ni", "Ni", "Ni", "Si", "Ni", "Ni", "Si", "Si", "Si", "Si", "Si", "Si", "Ni", "Ni", "Ni", "Ni", "Ni", "Ni", "Ni", "Ni", "Ni", "Si", "Si", "Si", "Ni", "Ni", "Ni", "Ni", "Ni", "Ni", "Si", "Si", "Si", "Ni", "Ni", "Ni", "Ni", "Ni", "Ni", "Ni", "Ni", "Ni", "Si", "Si", "Si", "Si", "Si", "Si", "Ni", "Ni", "Ni", "Ni", "Ni", "Ni", "Ni", "Ni", "Ni", "Si", "Si", "Si", "Ni", "Ni", "Ni", "Ni", "Ni", "Ni", "Si", "Si", "Si", "Ni", "Ni", "Ni", "Ni", "Ni", "Ni", "Ni", "Ni", "Ni", "Si", "Si", "Si"], "cartesian_positions_angstrom": [[-3.534, 9.093, -15.37], [-1.008, 6.423, -15.313], [1.811, 3.825, -15.085], [-3.77, 6.673, -15.116], [-1.193, 4.068, -14.993], [-6.33, 9.515, -14.79], [3.867, 7.751, -14.789], [-1.706, 10.537, -14.772], [-4.395, 13.288, -14.773], [1.002, 10.382, -14.638], [0.734, 7.865, -14.701], [-1.737, 13.034, -14.467], [-5.95, 7.249, -14.375], [-3.454, 4.544, -14.328], [-0.746, 1.87, -14.349], [-4.13, 10.9, -14.216], [-1.816, 8.142, -14.107], [0.612, 5.485, -13.981], [-1.944, 5.865, -13.225], [0.574, 3.211, -13.122], [2.356, 6.722, -13.358], [-4.314, 8.51, -13.215], [-0.237, 9.394, -12.998], [-2.928, 12.095, -12.821], [-0.69, 11.618, -12.662], [1.96, 8.915, -12.683], [-7.41, 8.735, -12.63], [-1.914, 3.429, -12.594], [-3.258, 14.287, -12.568], [-4.382, 6.209, -12.585], [-5.186, 12.557, -12.632], [-2.411, 9.9, -12.406], [-5.536, 10.199, -12.568], [-0.331, 4.9, -12.04], [-2.597, 7.671, -12.032], [-3.24, 4.665, -11.434], [-5.766, 7.66, -11.497], [3.158, 7.573, -11.405], [1.587, 3.65, -11.037], [-2.034, 2.08, -10.282], [-1.955, 10.644, -9.99], [-2.006, 13.501, -9.763], [-2.117, 6.317, -9.739], [2.116, 5.884, -9.713], [-5.986, 9.538, -9.571], [0.066, 10.055, -8.474], [-0.155, 1.931, -8.38], [-0.009, 6.067, -8.328], [-3.879, 9.999, -8.286], [-4.072, 6.097, -8.159], [-3.961, 14.008, -8.147], [0.006, 8.098, -7.054], [-0.009, 3.974, -7.058], [-3.954, 3.993, -7.042], [3.936, 8.035, -6.961], [-4.006, 11.98, -6.939], [-4.002, 8.065, -6.906], [-1.958, 12.016, -5.7], [-6.059, 8.049, -5.684], [1.979, 4.001, -5.708], [1.953, 8.028, -5.675], [-1.978, 4.005, -5.707], [-1.967, 8.033, -5.684], [-2.006, 10.03, -4.14], [-6.018, 6.018, -4.14], [-6.018, 10.03, -4.14], [2.006, 6.018, -4.14], [2.006, 10.03, -4.14], [-2.006, 6.018, -4.14], [0.0, 10.03, -2.588], [-4.012, 6.018, -2.588], [-4.012, 10.03, -2.588], [-4.012, 14.041, -2.588], [0.0, 2.006, -2.588], [0.0, 6.018, -2.588], [0.0, 12.035, -1.294], [-4.012, 8.024, -1.294], [-4.012, 12.035, -1.294], [0.0, 0.0, -1.294], [0.0, 4.012, -1.294], [0.0, 8.024, -1.294], [-2.006, 12.035, 0.0], [-6.018, 8.024, 0.0], [2.006, 4.012, 0.0], [2.006, 8.024, 0.0], [-2.006, 4.012, 0.0], [-2.006, 8.024, 0.0], [-2.006, 10.03, 1.552], [-6.018, 6.018, 1.552], [-6.018, 10.03, 1.552], [2.006, 6.018, 1.552], [2.006, 10.03, 1.552], [-2.006, 6.018, 1.552], [0.0, 10.03, 3.104], [-4.012, 6.018, 3.104], [-4.012, 10.03, 3.104], [-4.012, 14.041, 3.104], [0.0, 2.006, 3.104], [0.0, 6.018, 3.104], [0.0, 12.035, 4.398], [-4.012, 8.024, 4.398], [-4.012, 12.035, 4.398], [0.0, 0.0, 4.398], [0.0, 4.012, 4.398], [0.0, 8.024, 4.398], [-1.98, 11.958, 5.654], [-6.009, 8.131, 5.66], [1.975, 4.025, 5.697], [1.986, 8.046, 5.732], [-2.011, 4.015, 5.715], [-2.002, 8.013, 5.72], [-5.889, 6.039, 7.003], [1.856, 6.016, 7.274], [-1.979, 6.005, 7.296], [-6.046, 10.094, 7.309], [-1.958, 10.006, 7.299], [1.884, 10.065, 7.308], [-3.903, 13.857, 8.419], [-4.067, 6.039, 8.732], [-4.0, 10.095, 8.807], [-0.095, 1.942, 8.832], [-0.077, 6.068, 8.952], [-0.029, 10.043, 9.007], [-3.976, 15.794, 9.633], [-4.096, 8.05, 9.988], [-3.829, 12.136, 10.014], [-0.191, 12.146, 10.14], [-0.079, 8.005, 10.387], [-0.102, 4.666, 10.707], [2.115, 4.846, 10.862], [-6.148, 7.982, 11.051], [2.191, 7.07, 11.026], [0.115, 2.258, 11.205], [-2.307, 4.809, 11.389], [-2.246, 8.379, 11.417], [-2.09, 12.374, 11.745], [-1.177, 6.415, 12.345], [1.571, 3.61, 12.498], [-4.101, 12.692, 12.731], [-6.311, 6.472, 12.628], [-0.059, 11.932, 12.686], [-3.624, 6.436, 12.744], [0.695, 9.867, 12.688], [-0.962, 3.896, 12.895], [-6.446, 9.126, 12.879], [-2.279, 10.42, 12.97], [-4.538, 15.096, 12.881], [1.019, 7.634, 12.876], [-1.192, 1.345, 13.013], [-4.615, 10.544, 13.427], [0.708, 5.424, 13.515], [-2.126, 8.05, 13.646], [-5.054, 7.75, 14.157], [-2.489, 5.142, 14.227], [0.312, 2.505, 14.3], [-5.153, 5.407, 14.545], [-2.595, 2.849, 14.536], [-7.849, 8.159, 14.707], [-0.385, 9.151, 14.616], [2.321, 6.466, 14.842], [-5.922, 12.007, 14.824], [-0.713, 6.664, 14.8], [-3.167, 11.758, 14.932], [-3.397, 9.31, 14.933], [-3.409, 13.949, 14.984], [-0.902, 11.271, 15.118], [1.843, 8.635, 15.155], [-5.89, 9.557, 15.319], [-0.616, 4.251, 15.387], [-3.307, 6.903, 15.413], [-3.386, 4.553, 16.299], [-5.956, 7.211, 16.252], [-0.7, 1.905, 16.31], [-1.742, 8.201, 16.49], [-4.454, 10.822, 16.586], [0.935, 5.496, 16.49], [-2.146, 10.371, 16.853], [-4.74, 13.044, 16.75], [0.501, 7.685, 16.752], [0.652, 10.164, 16.811], [-1.951, 12.856, 16.863], [3.442, 7.51, 16.887], [-4.009, 8.664, 17.241], [1.335, 3.278, 17.097], [-1.385, 6.019, 17.153], [-4.193, 6.307, 17.483], [-6.828, 8.968, 17.394], [-1.58, 3.634, 17.431], [-0.678, 11.439, 18.222], [-3.355, 14.1, 18.233], [1.974, 8.748, 18.152], [-0.846, 9.023, 18.536], [-3.494, 11.71, 18.552], [1.858, 6.369, 18.465], [-5.646, 7.551, 18.831], [-0.29, 2.175, 18.764], [-2.96, 4.874, 18.812], [-2.737, 7.348, 18.955], [-5.396, 10.03, 18.91], [0.023, 4.675, 18.745], [-3.117, 9.537, 19.248], [-5.737, 12.23, 19.083], [-0.448, 6.845, 19.16], [-1.557, 13.176, 19.382], [-4.244, 15.84, 19.364], [1.129, 10.476, 19.317], [-1.546, 10.829, 20.264], [-4.244, 13.454, 20.266], [1.125, 8.115, 20.212], [-4.078, 6.397, 20.576], [-6.74, 9.05, 20.512], [-1.329, 3.767, 20.366], [-4.426, 8.586, 20.934], [0.96, 3.231, 20.681], [-1.809, 5.948, 20.842], [-1.544, 8.452, 20.903], [-4.149, 11.069, 20.954], [1.175, 5.722, 20.805], [-6.367, 6.891, 21.156], [-0.987, 1.619, 21.138], [-3.539, 4.173, 21.128], [-2.445, 12.543, 21.447], [2.935, 7.184, 21.374], [0.315, 9.853, 21.376]]}}], "notes_on_the_results": {"notes": ["in cells 1, 2 and 4 the two interfaces together are rich in the semiconductor's anions, as the search could choose among a face's endings and add atoms; a real contact with fewer to draw on could have another barrier", "in 1 of its 4 cells the two crystals have mixed, so the interface isn't abrupt: the barrier there is that of the mixed layer found, and not of the contact's own crystal and face, and the interface energy includes the heat of that reaction, as far as this thin cell and short search let it go", "the search could add or remove atoms at the chemical potentials given, as if from a reservoir, and the interface energy includes what that gained; had the two crystals been their only source, with pure elements left over or the alloy's proportions shifted, the same cells would give 1.75 J/m², or less if those elements reacted in turn", "along (001) this ordered alloy is a stack of pure planes, and the search tried only three of each face's four endings, so which parent compound's layer meets the contact, and a surplus of up to a plane, may come from that limit or from only a slight preference"]}, "run_times": ["structure search with the learned potential PET-MAD, 4 runs (224 to 311 atoms): 763 to 1,799 s each on 16 vCPUs (AMD EPYC, Intel Xeon).", "r²SCAN relaxation in our DFT code, 3 runs (254 to 311 atoms): 608 to 905 s each on 60 vCPUs (AMD EPYC, Intel Xeon).", "r²SCAN single point in our DFT code (277 atoms): 1,360 s on 60 vCPUs (AMD EPYC).", "r²SCAN single point in our DFT code, 3 runs (224 to 311 atoms): 293 to 542 s each on 60 vCPUs (Intel Xeon).", "r²SCAN relaxation in our DFT code (224 atoms): 645 s on 16 vCPUs (Intel Xeon)."]}